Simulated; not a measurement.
{"material": "Ni₂B on InP(110)", "family": "metallic compounds on III–V and II–VI semiconductors", "design": {"semiconductor": "InP", "face": "(110)", "contact": "Ni2B"}, "name": "Ni₂B on InP(110)", "semiconductor": "InP", "semiconductor_face": "(110)", "contact": "Ni2B", "contact_structure": "relaxed from COD 1511265", "contact_space_group": "I4/mcm", "spin": "none, so any magnetic order is left out", "terminating_element": null, "segregated_element": null, "method": "Periodic cells of alternating semiconductor and contact, each with two interfaces and its own orientation of the contact, which takes the strain. The learned potential PET-MAD chose each cell's endings and arrangement. Our DFT code then relaxed all but the semiconductor's middle in r²SCAN (PAW, 480 eV). A barrier joins r²SCAN's Fermi level to the bulk's HSE06 band edges through the electrostatic potential in that middle, with spin–orbit coupling in the valence edge. It and the interface energy are means of the cell's two interfaces. The interface energy is against the bulk semiconductor and the strained contact, whose strain energy is the learned potential's, at the chemical potentials given, which are in the middle of any range that is left free, and against the pure element for any added atoms. That with no reservoir has each cell at the potentials that favour it least, of those that the two crystals allow. A relaxation has settled once its forces are under 0.12 eV/Å and the next step promises under 0.03 eV, or once they are under 0.35 eV/Å and two steps have gained under 0.03 eV.", "check_against_measurements": {"summary": "This method failed its comparison with measurements on such contacts. Against 47 published barriers of cleanly laid contacts on III–V crystals, nearly all pure metals and two on an antimony-covered face, it was 0.30 eV off (root mean square), and 0.19 eV too low on average. The difference between two contacts on one crystal was 0.22 eV off, which is worse than the 0.17 eV of predicting none, though the difference between two semiconductors under one metal did beat that. These compounds, the ordered alloys and interface energies are unchecked. So these values are this method's, and aren't known to be a real contact's.", "properties": {}}, "notes": ["every interface is clean and at 0 K; the search lets the outer 3 to 4 Å of each crystal mix, which for a reactive metal can take up most or all of the contact, as that may be only 11 Å thick", "the search is short and can miss the lowest arrangement, and the barriers have no image lowering or band bending", "the k-mesh is shifted to leave out the zone's centre, so states at a band's very edge aren't sampled; a negative barrier means that the Fermi level lies in the band, and its size is rough", "VASP supplied the band edges' small steps from the k-mesh to the true extrema, and the spin–orbit shift"], "caution": "Some of these results are doubtful; see the notes after them.", "electron_barrier_eV": 0.25, "hole_barrier_eV": 1.09, "hse06_band_gap_eV": 1.34, "interface_energy_J_per_m2": 1.08, "interface_energy_with_no_reservoir_J_per_m2": 1.29, "values_are": "means over the cells", "cells_without_a_result": 0, "barrier_standard_error_eV": 0.07, "barrier_standard_error_is": "from the 0.14 eV by which such a contact's cells usually scatter", "chemical_potentials_against_the_elements_eV": {"In": -0.38, "P": -0.38, "Ni": -0.22, "B": -0.43}, "cells": [{"contact_face": "(101)", "contact_strains_percent": [5.1, -2.2], "area_angstrom2": 98.6, "formula": "B49In52Ni108P53", "electron_barrier_eV": 0.23, "hole_barrier_eV": 1.11, "interface_energy_J_per_m2": 1.07, "rough_electron_barriers_at_the_semiconductors_upper_and_lower_faces_from_the_field_in_its_middle_eV": [0.15, 0.3], "k_mesh": [4, 2, 1], "largest_force_eV_per_angstrom": 0.055, "relaxation_settled": true, "thickest_mixed_layer_angstrom": 0.1, "contact_atoms": 157, "contact_atoms_over_3.6_angstrom_from_the_semiconductors": 98, "structure_from_the_learned_potential": {"lattice_angstrom": [[8.349, 0.0, 0.0], [0.0, 11.807, 0.0], [2.08, 0.562, 41.155]], "species": ["Ni", "Ni", "Ni", "Ni", "Ni", "Ni", "Ni", "Ni", "Ni", "Ni", "Ni", "Ni", "B", "B", "B", "B", "B", "B", "Ni", "Ni", "Ni", "Ni", "Ni", "Ni", "Ni", "Ni", "Ni", "B", "Ni", "B", "Ni", "Ni", "B", "B", "Ni", "P", "Ni", "Ni", "Ni", "Ni", "Ni", "P", "P", "In", "P", "In", "In", "In", "In", "In", "P", "P", "In", "P", "P", "In", "P", "P", "In", "In", "In", "In", "P", "P", "In", "P", "P", "In", "P", "In", "In", "P", "In", "In", "In", "In", "P", "P", "P", "P", "In", "In", "In", "In", "P", "P", "P", "P", "In", "In", "In", "In", "P", "P", "P", "P", "In", "In", "In", "In", "P", "P", "P", "P", "In", "In", "In", "In", "P", "P", "P", "P", "In", "In", "In", "In", "P", "P", "P", "P", "P", "In", "In", "In", "P", "In", "P", "P", "In", "P", "P", "In", "P", "P", "In", "In", "In", "In", "P", "In", "P", "In", "P", "P", "P", "Ni", "Ni", "Ni", "Ni", "Ni", "Ni", "Ni", "B", "B", "Ni", "Ni", "Ni", "B", "Ni", "Ni", "Ni", "Ni", "Ni", "Ni", "Ni", "Ni", "B", "B", "B", "B", "B", "B", "Ni", "Ni", "Ni", "Ni", "Ni", "Ni", "Ni", "Ni", "Ni", "Ni", "Ni", "Ni", "B", "B", "B", "B", "B", "B", "Ni", "Ni", "Ni", "Ni", "Ni", "Ni", "Ni", "Ni", "Ni", "Ni", "Ni", "Ni", "B", "B", "B", "B", "B", "B", "Ni", "Ni", "Ni", "Ni", "Ni", "Ni", "Ni", "Ni", "Ni", "Ni", "Ni", "Ni", "B", "B", "B", "B", "B", "B", "Ni", "Ni", "Ni", "Ni", "Ni", "Ni", "Ni", "Ni", "Ni", "Ni", "Ni", "Ni", "B", "B", "B", "B", "B", "B", "Ni", "Ni", "Ni", "Ni", "Ni", "Ni", "Ni", "Ni", "Ni", "Ni", "Ni", "Ni", "B", "B", "B", "B", "B", "B"], "cartesian_positions_angstrom": [[1.575, 11.647, -18.181], [2.948, 3.783, -18.191], [0.126, 7.733, -18.176], [7.118, 3.784, -18.183], [4.33, 7.702, -18.154], [5.713, 11.653, -18.133], [2.167, 7.121, -17.206], [0.83, 3.284, -17.17], [7.794, 11.124, -17.144], [3.593, 11.092, -17.099], [6.389, 7.171, -17.102], [5.002, 3.238, -17.16], [0.67, 1.192, -16.917], [6.114, 5.056, -16.883], [1.93, 5.035, -16.85], [4.734, 1.085, -16.799], [7.499, 8.967, -16.77], [3.313, 8.908, -16.811], [4.072, 5.53, -16.682], [8.247, 5.6, -16.65], [6.856, 1.654, -16.605], [1.245, 9.471, -16.581], [5.401, 9.388, -16.512], [2.735, 1.677, -16.555], [1.549, 11.661, -15.542], [5.679, 11.611, -15.417], [7.06, 3.834, -15.439], [2.124, 8.097, -15.402], [4.031, 7.518, -15.379], [3.616, 0.231, -15.279], [2.875, 3.831, -15.376], [0.072, 7.677, -15.346], [0.828, 4.231, -15.318], [4.998, 4.149, -15.3], [0.544, 2.194, -15.083], [7.815, 0.294, -15.062], [7.634, 9.973, -15.018], [1.92, 6.052, -15.014], [6.013, 5.956, -15.011], [3.192, 9.843, -15.015], [4.744, 2.132, -15.056], [8.113, 5.665, -14.27], [3.942, 5.544, -14.211], [5.979, 8.426, -13.961], [4.425, 11.04, -13.735], [2.588, 2.013, -13.635], [6.746, 2.336, -13.476], [1.211, 9.324, -13.372], [8.236, 6.082, -11.613], [4.039, 6.071, -11.602], [6.128, 7.545, -11.522], [1.955, 7.568, -11.526], [0.247, 11.382, -11.519], [2.189, 1.297, -11.286], [6.607, 1.262, -11.241], [4.387, 0.017, -11.26], [4.198, 4.463, -9.556], [0.018, 4.522, -9.532], [2.091, 3.024, -9.417], [6.329, 3.012, -9.389], [6.271, 8.832, -9.32], [2.073, 8.788, -9.311], [4.179, 10.259, -9.299], [8.366, 10.254, -9.247], [4.201, 5.845, -7.346], [2.077, 1.525, -7.333], [6.247, 1.515, -7.318], [0.022, 5.884, -7.324], [6.274, 7.323, -7.283], [4.157, 11.835, -7.283], [8.339, 0.043, -7.275], [2.128, 7.313, -7.262], [2.087, 2.952, -5.218], [2.087, 8.855, -5.218], [6.262, 2.952, -5.218], [6.262, 8.855, -5.218], [0.0, 10.331, -5.218], [0.0, 4.428, -5.218], [4.174, 10.331, -5.218], [4.174, 4.428, -5.218], [4.174, 5.904, -3.131], [4.174, 0.0, -3.131], [0.0, 5.904, -3.131], [0.0, 0.0, -3.131], [2.087, 1.476, -3.131], [2.087, 7.38, -3.131], [6.262, 1.476, -3.131], [6.262, 7.38, -3.131], [6.262, 8.855, -1.044], [6.262, 2.952, -1.044], [2.087, 8.855, -1.044], [2.087, 2.952, -1.044], [4.174, 4.428, -1.044], [4.174, 10.331, -1.044], [0.0, 4.428, -1.044], [0.0, 10.331, -1.044], [0.0, 0.0, 1.044], [0.0, 5.904, 1.044], [4.174, 0.0, 1.044], [4.174, 5.904, 1.044], [6.262, 7.38, 1.044], [6.262, 1.476, 1.044], [2.087, 7.38, 1.044], [2.087, 1.476, 1.044], [2.087, 2.952, 3.131], [2.087, 8.855, 3.131], [6.262, 2.952, 3.131], [6.262, 8.855, 3.131], [0.0, 10.331, 3.131], [0.0, 4.428, 3.131], [4.174, 10.331, 3.131], [4.174, 4.428, 3.131], [4.174, 5.904, 5.218], [4.174, 0.0, 5.218], [0.0, 5.904, 5.218], [0.0, 0.0, 5.218], [2.087, 1.476, 5.218], [2.087, 7.38, 5.218], [6.262, 1.476, 5.218], [6.262, 7.38, 5.218], [0.013, 10.204, 7.212], [2.072, 3.023, 7.241], [6.248, 3.047, 7.251], [2.116, 8.792, 7.294], [4.149, 10.296, 7.299], [6.234, 8.817, 7.326], [8.346, 4.494, 7.383], [4.16, 4.497, 7.397], [8.328, 11.781, 9.137], [6.176, 1.332, 9.136], [1.97, 1.533, 9.278], [4.029, 11.766, 9.364], [2.163, 7.393, 9.414], [6.343, 7.445, 9.489], [0.049, 5.925, 9.547], [4.294, 5.917, 9.572], [1.354, 2.928, 11.362], [1.926, 8.758, 11.524], [8.196, 10.682, 11.549], [6.618, 1.572, 11.571], [4.174, 10.968, 11.84], [6.438, 8.116, 11.986], [4.409, 5.019, 12.08], [0.102, 5.208, 12.153], [3.134, 1.06, 12.559], [6.198, 11.009, 12.785], [1.898, 11.005, 12.887], [3.476, 3.202, 12.892], [7.6, 3.303, 12.985], [0.58, 7.113, 13.044], [4.478, 6.941, 13.067], [2.352, 5.426, 13.12], [5.509, 3.599, 13.233], [8.259, 11.556, 13.309], [6.456, 5.458, 13.299], [3.772, 9.378, 13.317], [8.052, 9.432, 13.415], [2.59, 7.432, 13.442], [1.018, 1.494, 13.492], [5.104, 1.555, 13.565], [7.224, 1.0, 14.495], [0.323, 4.936, 14.509], [5.829, 8.809, 14.5], [1.692, 8.858, 14.57], [4.385, 4.894, 14.577], [3.015, 0.864, 14.694], [7.015, 10.688, 14.706], [2.85, 10.623, 14.781], [0.11, 2.815, 14.774], [5.6, 6.737, 14.784], [1.469, 6.708, 14.826], [4.223, 2.834, 14.862], [4.971, 11.128, 14.964], [2.179, 3.252, 15.048], [7.66, 7.195, 15.054], [6.352, 3.28, 15.08], [0.815, 11.163, 15.096], [3.534, 7.224, 15.209], [7.893, 9.331, 16.055], [3.756, 9.367, 16.109], [6.476, 5.396, 16.11], [5.104, 1.437, 16.129], [2.303, 5.355, 16.129], [0.926, 1.468, 16.145], [3.044, 1.952, 16.413], [4.432, 5.845, 16.418], [5.858, 9.832, 16.281], [7.226, 1.924, 16.385], [0.258, 5.895, 16.329], [1.667, 9.797, 16.406], [4.202, 3.763, 16.692], [5.59, 7.724, 16.641], [6.988, 11.641, 16.61], [0.032, 3.788, 16.616], [1.406, 7.693, 16.672], [2.79, 11.606, 16.74], [2.068, 3.224, 17.722], [3.476, 7.155, 17.727], [4.892, 11.092, 17.692], [6.274, 3.223, 17.699], [7.636, 7.158, 17.694], [0.656, 11.071, 17.72], [1.823, 1.117, 17.99], [3.211, 5.062, 17.983], [4.616, 9.001, 17.974], [6.014, 1.113, 17.964], [7.398, 5.063, 17.953], [0.428, 8.994, 17.955], [3.955, 1.586, 18.247], [5.355, 5.53, 18.242], [6.745, 9.473, 18.184], [8.119, 1.582, 18.243], [1.148, 5.531, 18.229], [2.569, 9.463, 18.232], [4.129, 3.714, 19.29], [5.536, 7.669, 19.275], [6.907, 11.574, 19.302], [8.302, 3.713, 19.282], [1.34, 7.654, 19.283], [2.731, 11.581, 19.315], [4.861, 0.239, 19.555], [6.25, 4.174, 19.543], [7.63, 8.136, 19.535], [0.678, 0.237, 19.556], [2.061, 4.186, 19.554], [3.46, 8.118, 19.552], [6.004, 2.083, 19.808], [7.389, 6.03, 19.802], [0.422, 9.95, 19.831], [1.819, 2.08, 19.828], [3.203, 6.02, 19.819], [4.614, 9.966, 19.811], [3.895, 1.541, 20.869], [5.272, 5.467, 20.844], [6.662, 9.418, 20.893], [8.051, 1.519, 20.882], [1.09, 5.484, 20.867], [2.493, 9.416, 20.87], [3.636, 11.245, 21.146], [5.024, 3.366, 21.138], [6.413, 7.322, 21.13], [7.8, 11.237, 21.167], [0.85, 3.38, 21.132], [2.231, 7.327, 21.132], [5.759, 11.707, 21.417], [7.144, 3.836, 21.386], [0.18, 7.81, 21.386], [1.56, 11.701, 21.415], [2.972, 3.846, 21.389], [4.365, 7.793, 21.374], [5.94, 2.028, 22.464], [7.334, 5.969, 22.405], [0.339, 9.907, 22.526], [1.766, 2.028, 22.445], [3.139, 5.975, 22.418], [4.538, 9.897, 22.474], [6.648, 10.353, 22.791], [8.062, 2.503, 22.7], [1.047, 6.466, 22.71], [2.476, 10.376, 22.718], [3.882, 2.501, 22.733], [5.269, 6.436, 22.656]]}, "structure_relaxed_in_r2scan": {"lattice_angstrom": [[8.349, 0.0, 0.0], [0.0, 11.807, 0.0], [2.126, 0.59, 41.151]], "species": ["Ni", "Ni", "Ni", "Ni", "Ni", "Ni", "Ni", "Ni", "Ni", "Ni", "Ni", "Ni", "B", "B", "B", "B", "B", "B", "Ni", "Ni", "Ni", "Ni", "Ni", "Ni", "Ni", "Ni", "Ni", "B", "Ni", "B", "Ni", "Ni", "B", "B", "Ni", "P", "Ni", "Ni", "Ni", "Ni", "Ni", "P", "P", "In", "P", "In", "In", "In", "In", "In", "P", "P", "In", "P", "P", "In", "P", "P", "In", "In", "In", "In", "P", "P", "In", "P", "P", "In", "P", "In", "In", "P", "In", "In", "In", "In", "P", "P", "P", "P", "In", "In", "In", "In", "P", "P", "P", "P", "In", "In", "In", "In", "P", "P", "P", "P", "In", "In", "In", "In", "P", "P", "P", "P", "In", "In", "In", "In", "P", "P", "P", "P", "In", "In", "In", "In", "P", "P", "P", "P", "P", "In", "In", "In", "P", "In", "P", "P", "In", "P", "P", "In", "P", "P", "In", "In", "In", "In", "P", "In", "P", "In", "P", "P", "P", "Ni", "Ni", "Ni", "Ni", "Ni", "Ni", "Ni", "B", "B", "Ni", "Ni", "Ni", "B", "Ni", "Ni", "Ni", "Ni", "Ni", "Ni", "Ni", "Ni", "B", "B", "B", "B", "B", "B", "Ni", "Ni", "Ni", "Ni", "Ni", "Ni", "Ni", "Ni", "Ni", "Ni", "Ni", "Ni", "B", "B", "B", "B", "B", "B", "Ni", "Ni", "Ni", "Ni", "Ni", "Ni", "Ni", "Ni", "Ni", "Ni", "Ni", "Ni", "B", "B", "B", "B", "B", "B", "Ni", "Ni", "Ni", "Ni", "Ni", "Ni", "Ni", "Ni", "Ni", "Ni", "Ni", "Ni", "B", "B", "B", "B", "B", "B", "Ni", "Ni", "Ni", "Ni", "Ni", "Ni", "Ni", "Ni", "Ni", "Ni", "Ni", "Ni", "B", "B", "B", "B", "B", "B", "Ni", "Ni", "Ni", "Ni", "Ni", "Ni", "Ni", "Ni", "Ni", "Ni", "Ni", "Ni", "B", "B", "B", "B", "B", "B"], "cartesian_positions_angstrom": [[1.557, 11.641, -18.176], [2.929, 3.771, -18.189], [0.114, 7.728, -18.173], [7.099, 3.773, -18.181], [4.318, 7.696, -18.152], [5.696, 11.635, -18.136], [2.157, 7.12, -17.204], [0.809, 3.269, -17.175], [7.768, 11.121, -17.15], [3.573, 11.07, -17.096], [6.382, 7.177, -17.096], [4.975, 3.231, -17.167], [0.657, 1.181, -16.922], [6.109, 5.039, -16.901], [1.928, 5.027, -16.876], [4.742, 1.098, -16.836], [7.515, 8.994, -16.809], [3.302, 8.912, -16.834], [4.052, 5.532, -16.679], [8.237, 5.607, -16.647], [6.857, 1.671, -16.604], [1.254, 9.479, -16.591], [5.403, 9.408, -16.522], [2.733, 1.676, -16.568], [1.559, 11.679, -15.52], [5.683, 11.642, -15.4], [7.08, 3.853, -15.421], [2.114, 8.095, -15.42], [4.021, 7.526, -15.39], [3.622, 0.239, -15.307], [2.875, 3.839, -15.368], [0.058, 7.695, -15.343], [0.83, 4.233, -15.344], [4.991, 4.158, -15.326], [0.556, 2.204, -15.081], [7.824, 0.32, -15.093], [7.641, 9.992, -15.031], [1.913, 6.043, -15.03], [6.017, 5.956, -15.036], [3.199, 9.847, -15.019], [4.727, 2.14, -15.068], [8.114, 5.672, -14.26], [3.952, 5.554, -14.213], [5.978, 8.433, -13.973], [4.403, 11.043, -13.732], [2.587, 2.03, -13.628], [6.693, 2.338, -13.488], [1.209, 9.307, -13.384], [8.245, 6.085, -11.602], [4.051, 6.072, -11.603], [6.134, 7.541, -11.527], [1.963, 7.57, -11.533], [0.268, 11.373, -11.54], [2.199, 1.297, -11.282], [6.616, 1.249, -11.256], [4.393, 0.022, -11.256], [4.202, 4.456, -9.553], [0.02, 4.515, -9.524], [2.094, 3.019, -9.414], [6.333, 2.997, -9.4], [6.275, 8.83, -9.33], [2.07, 8.787, -9.315], [4.179, 10.251, -9.298], [8.366, 10.259, -9.249], [4.206, 5.842, -7.356], [2.08, 1.521, -7.323], [6.248, 1.512, -7.312], [0.022, 5.884, -7.331], [6.275, 7.328, -7.278], [4.159, 11.83, -7.295], [8.341, 0.042, -7.284], [2.128, 7.313, -7.258], [2.087, 2.952, -5.218], [2.087, 8.855, -5.218], [6.262, 2.952, -5.218], [6.262, 8.855, -5.218], [0.0, 10.331, -5.218], [0.0, 4.428, -5.218], [4.174, 10.331, -5.218], [4.174, 4.428, -5.218], [4.174, 5.904, -3.131], [4.174, 0.0, -3.131], [0.0, 5.904, -3.131], [0.0, 0.0, -3.131], [2.087, 1.476, -3.131], [2.087, 7.38, -3.131], [6.262, 1.476, -3.131], [6.262, 7.38, -3.131], [6.262, 8.855, -1.044], [6.262, 2.952, -1.044], [2.087, 8.855, -1.044], [2.087, 2.952, -1.044], [4.174, 4.428, -1.044], [4.174, 10.331, -1.044], [0.0, 4.428, -1.044], [0.0, 10.331, -1.044], [0.0, 0.0, 1.044], [0.0, 5.904, 1.044], [4.174, 0.0, 1.044], [4.174, 5.904, 1.044], [6.262, 7.38, 1.044], [6.262, 1.476, 1.044], [2.087, 7.38, 1.044], [2.087, 1.476, 1.044], [2.087, 2.952, 3.131], [2.087, 8.855, 3.131], [6.262, 2.952, 3.131], [6.262, 8.855, 3.131], [0.0, 10.331, 3.131], [0.0, 4.428, 3.131], [4.174, 10.331, 3.131], [4.174, 4.428, 3.131], [4.174, 5.904, 5.218], [4.174, 0.0, 5.218], [0.0, 5.904, 5.218], [0.0, 0.0, 5.218], [2.087, 1.476, 5.218], [2.087, 7.38, 5.218], [6.262, 1.476, 5.218], [6.262, 7.38, 5.218], [0.011, 10.203, 7.204], [2.067, 3.015, 7.25], [6.244, 3.037, 7.271], [2.118, 8.789, 7.304], [4.15, 10.296, 7.282], [6.233, 8.812, 7.343], [8.34, 4.49, 7.371], [4.154, 4.495, 7.386], [8.297, 11.778, 9.132], [6.159, 1.344, 9.179], [1.946, 1.528, 9.295], [4.017, 11.765, 9.353], [2.16, 7.402, 9.428], [6.327, 7.442, 9.503], [0.048, 5.93, 9.539], [4.284, 5.909, 9.575], [1.386, 2.946, 11.396], [1.855, 8.759, 11.552], [8.161, 10.661, 11.546], [6.672, 1.526, 11.625], [4.159, 10.885, 11.785], [6.416, 8.098, 12.012], [4.396, 4.966, 12.068], [0.104, 5.189, 12.14], [3.197, 0.999, 12.534], [6.162, 11.008, 12.813], [1.883, 11.025, 12.892], [3.464, 3.165, 12.92], [7.607, 3.312, 13.014], [0.568, 7.078, 13.054], [4.449, 6.89, 13.064], [2.341, 5.408, 13.158], [5.504, 3.618, 13.244], [8.227, 11.532, 13.318], [6.457, 5.46, 13.289], [3.74, 9.335, 13.306], [8.028, 9.43, 13.435], [2.579, 7.415, 13.458], [0.982, 1.496, 13.506], [5.106, 1.581, 13.591], [7.204, 0.979, 14.523], [0.297, 4.941, 14.538], [5.793, 8.798, 14.508], [1.674, 8.837, 14.583], [4.383, 4.887, 14.574], [3.0, 0.884, 14.669], [7.006, 10.681, 14.733], [2.844, 10.628, 14.773], [0.069, 2.801, 14.821], [5.582, 6.728, 14.794], [1.443, 6.706, 14.851], [4.178, 2.806, 14.912], [4.962, 11.127, 14.986], [2.16, 3.262, 15.06], [7.648, 7.204, 15.056], [6.335, 3.291, 15.094], [0.814, 11.152, 15.098], [3.538, 7.232, 15.207], [7.889, 9.329, 16.073], [3.746, 9.367, 16.114], [6.485, 5.398, 16.111], [5.106, 1.427, 16.14], [2.313, 5.37, 16.13], [0.927, 1.461, 16.146], [3.049, 1.96, 16.416], [4.444, 5.856, 16.412], [5.851, 9.83, 16.302], [7.238, 1.939, 16.378], [0.264, 5.903, 16.346], [1.673, 9.804, 16.405], [4.218, 3.774, 16.697], [5.598, 7.72, 16.655], [6.998, 11.642, 16.634], [0.04, 3.79, 16.639], [1.419, 7.701, 16.684], [2.806, 11.625, 16.72], [2.075, 3.231, 17.714], [3.481, 7.159, 17.73], [4.889, 11.093, 17.703], [6.27, 3.214, 17.702], [7.643, 7.164, 17.699], [0.677, 11.078, 17.715], [1.84, 1.126, 17.982], [3.23, 5.071, 17.981], [4.633, 9.007, 17.967], [6.026, 1.113, 17.973], [7.408, 5.07, 17.956], [0.443, 9.0, 17.96], [3.964, 1.596, 18.252], [5.364, 5.534, 18.24], [6.753, 9.48, 18.198], [8.127, 1.591, 18.242], [1.167, 5.542, 18.229], [2.58, 9.468, 18.236], [4.132, 3.722, 19.286], [5.533, 7.668, 19.27], [6.914, 11.582, 19.295], [8.305, 3.72, 19.276], [1.343, 7.661, 19.285], [2.733, 11.588, 19.305], [4.865, 0.25, 19.557], [6.256, 4.188, 19.543], [7.635, 8.143, 19.538], [0.68, 0.248, 19.554], [2.064, 4.197, 19.55], [3.464, 8.127, 19.555], [6.012, 2.094, 19.817], [7.4, 6.039, 19.806], [0.438, 9.964, 19.829], [1.829, 2.092, 19.818], [3.212, 6.03, 19.822], [4.618, 9.971, 19.813], [3.893, 1.544, 20.865], [5.282, 5.479, 20.843], [6.667, 9.422, 20.88], [8.066, 1.532, 20.878], [1.096, 5.488, 20.862], [2.504, 9.423, 20.868], [3.654, 11.255, 21.139], [5.037, 3.372, 21.137], [6.432, 7.331, 21.121], [7.821, 11.248, 21.159], [0.87, 3.386, 21.127], [2.243, 7.334, 21.134], [5.775, 11.719, 21.409], [7.168, 3.851, 21.384], [0.193, 7.82, 21.383], [1.584, 11.715, 21.412], [2.987, 3.858, 21.383], [4.389, 7.806, 21.374], [5.962, 2.034, 22.449], [7.348, 5.983, 22.404], [0.351, 9.911, 22.504], [1.787, 2.043, 22.436], [3.154, 5.988, 22.407], [4.559, 9.909, 22.46], [6.675, 10.38, 22.762], [8.075, 2.514, 22.7], [1.078, 6.489, 22.7], [2.49, 10.394, 22.719], [3.918, 2.527, 22.708], [5.285, 6.448, 22.656]]}}, {"contact_face": "(301)", "contact_strains_percent": [0.5, -2.2], "area_angstrom2": 98.6, "formula": "B43In52Ni96P53", "electron_barrier_eV": 0.21, "hole_barrier_eV": 1.13, "interface_energy_J_per_m2": 1.31, "k_mesh": [4, 2, 1], "largest_force_eV_per_angstrom": 0.066, "relaxation_settled": true, "thickest_mixed_layer_angstrom": 0.0, "contact_atoms": 139, "contact_atoms_over_3.6_angstrom_from_the_semiconductors": 87, "structure_from_the_learned_potential": {"lattice_angstrom": [[4.174, 5.904, 0.0], [-12.523, 5.904, 0.0], [-2.837, 4.004, 39.339]], "species": ["Ni", "Ni", "Ni", "Ni", "Ni", "Ni", "B", "B", "B", "Ni", "Ni", "Ni", "Ni", "Ni", "Ni", "B", "B", "B", "Ni", "Ni", "Ni", "Ni", "Ni", "Ni", "B", "B", "B", "Ni", "Ni", "Ni", "Ni", "B", "Ni", "Ni", "B", "Ni", "Ni", "Ni", "Ni", "Ni", "Ni", "P", "P", "P", "In", "P", "In", "In", "P", "In", "In", "In", "P", "P", "In", "P", "In", "P", "P", "P", "In", "P", "In", "In", "P", "In", "P", "In", "In", "P", "In", "P", "In", "P", "In", "In", "In", "In", "P", "P", "P", "P", "In", "In", "In", "In", "P", "P", "P", "P", "In", "In", "In", "In", "P", "P", "P", "P", "In", "In", "In", "In", "P", "P", "P", "P", "In", "In", "In", "In", "P", "P", "P", "P", "In", "In", "In", "In", "P", "P", "P", "P", "In", "P", "In", "In", "P", "In", "P", "P", "P", "In", "In", "P", "P", "P", "In", "In", "In", "P", "In", "In", "In", "P", "P", "P", "B", "Ni", "Ni", "Ni", "Ni", "Ni", "Ni", "B", "Ni", "Ni", "Ni", "Ni", "Ni", "Ni", "B", "B", "Ni", "B", "Ni", "Ni", "Ni", "Ni", "Ni", "B", "B", "B", "Ni", "Ni", "Ni", "Ni", "Ni", "Ni", "B", "B", "B", "Ni", "Ni", "Ni", "Ni", "Ni", "Ni", "B", "B", "B", "Ni", "Ni", "Ni", "Ni", "Ni", "Ni", "B", "B", "B", "Ni", "Ni", "Ni", "Ni", "Ni", "Ni", "B", "B", "B", "Ni", "Ni", "Ni", "Ni", "Ni", "Ni", "B", "B", "B", "Ni", "Ni", "Ni", "Ni", "Ni", "Ni", "B", "B", "B", "Ni", "Ni", "Ni", "Ni", "Ni", "Ni", "B", "B", "B", "Ni", "Ni", "Ni", "Ni", "Ni", "Ni", "B", "B", "B"], "cartesian_positions_angstrom": [[-4.482, 5.139, -18.095], [-7.291, 8.995, -18.059], [-1.662, 1.208, -18.043], [-9.588, 8.35, -18.035], [0.2, 6.41, -18.018], [-6.773, 4.44, -18.02], [-9.703, 6.292, -17.688], [0.064, 4.345, -17.62], [-2.681, 8.314, -17.608], [-11.671, 6.836, -17.371], [-3.29, 2.989, -17.351], [-6.119, 6.885, -17.332], [-1.867, 4.954, -17.319], [-4.679, 8.824, -17.283], [-8.912, 10.799, -17.236], [-8.117, 7.488, -16.852], [1.714, 5.538, -16.846], [-5.261, 3.576, -16.851], [-3.494, 6.711, -16.529], [-6.42, 10.565, -16.528], [-8.304, 5.365, -16.499], [1.489, 3.425, -16.476], [-1.18, 7.507, -16.465], [-0.892, 2.876, -16.391], [-3.62, 4.701, -16.32], [-6.491, 8.525, -16.131], [-0.918, 0.809, -16.078], [0.008, 5.284, -15.757], [1.342, 7.253, -15.769], [-9.896, 7.156, -15.719], [-5.634, 5.254, -15.7], [0.63, 1.834, -15.64], [-2.933, 9.148, -15.589], [-8.37, 9.158, -15.57], [-4.945, 9.589, -15.381], [-7.393, 6.982, -15.031], [-5.012, 7.646, -15.0], [-4.257, 3.354, -15.007], [-11.955, 5.889, -14.936], [2.39, 5.199, -14.913], [-2.199, 4.902, -14.84], [-9.763, 5.362, -14.468], [-7.222, 4.946, -14.212], [-4.138, 5.598, -14.137], [-1.775, 7.442, -14.014], [-0.148, 4.606, -13.706], [-2.128, 2.575, -13.686], [1.796, 2.795, -13.676], [-8.569, 10.343, -13.508], [-6.557, 8.712, -13.288], [-8.334, 5.821, -11.711], [-4.209, 5.964, -11.527], [-10.413, 7.371, -11.503], [-2.038, 7.321, -11.478], [0.043, 5.842, -11.441], [-2.059, 1.456, -11.422], [-8.324, 11.808, -11.392], [-6.319, 7.356, -11.202], [-8.361, 4.436, -9.498], [-4.175, 4.436, -9.463], [-2.089, 8.883, -9.441], [0.04, 4.383, -9.367], [-2.085, 2.978, -9.381], [-10.403, 8.812, -9.382], [-8.355, 10.329, -9.322], [-6.267, 8.901, -9.219], [-2.084, 7.394, -7.347], [-8.34, 5.877, -7.335], [-4.152, 5.886, -7.324], [-2.098, 1.49, -7.308], [-0.002, 5.907, -7.3], [-10.421, 7.355, -7.298], [4.16, 5.93, -7.266], [-6.248, 7.337, -7.244], [-6.262, 8.855, -5.218], [-6.262, 2.952, -5.218], [-10.436, 8.855, -5.218], [-2.087, 2.952, -5.218], [-8.349, 4.428, -5.218], [-4.174, 4.428, -5.218], [-8.349, 10.331, -5.218], [0.0, 4.428, -5.218], [-8.349, 5.904, -3.131], [-4.174, 5.904, -3.131], [-12.524, 5.904, -3.131], [0.0, 5.904, -3.131], [-6.262, 7.38, -3.131], [-2.087, 7.38, -3.131], [-10.436, 7.38, -3.131], [-2.087, 1.476, -3.131], [-6.262, 8.855, -1.044], [-6.262, 2.952, -1.044], [-10.436, 8.855, -1.044], [-2.087, 2.952, -1.044], [-8.349, 4.428, -1.044], [-4.174, 4.428, -1.044], [-8.349, 10.331, -1.044], [0.0, 4.428, -1.044], [-8.349, 5.904, 1.044], [-4.174, 5.904, 1.044], [-12.524, 5.904, 1.044], [0.0, 5.904, 1.044], [-6.262, 7.38, 1.044], [-2.087, 7.38, 1.044], [-10.436, 7.38, 1.044], [-2.087, 1.476, 1.044], [-6.262, 8.855, 3.131], [-6.262, 2.952, 3.131], [-10.436, 8.855, 3.131], [-2.087, 2.952, 3.131], [-8.349, 4.428, 3.131], [-4.174, 4.428, 3.131], [-8.349, 10.331, 3.131], [0.0, 4.428, 3.131], [-8.349, 5.904, 5.218], [-4.174, 5.904, 5.218], [-12.524, 5.904, 5.218], [0.0, 5.904, 5.218], [-6.262, 7.38, 5.218], [-2.087, 7.38, 5.218], [-10.436, 7.38, 5.218], [-2.087, 1.476, 5.218], [2.003, 3.095, 7.131], [-8.324, 10.258, 7.235], [-2.062, 3.0, 7.284], [-6.213, 8.824, 7.289], [-8.34, 4.414, 7.332], [-2.1, 8.799, 7.354], [-4.192, 4.387, 7.385], [-0.039, 4.563, 7.413], [-10.494, 7.44, 9.073], [-8.296, 11.76, 9.242], [-8.388, 6.016, 9.298], [-6.174, 7.257, 9.293], [-2.003, 1.46, 9.359], [-2.184, 7.333, 9.489], [-0.014, 5.989, 9.634], [-4.16, 5.651, 9.641], [1.762, 2.952, 11.124], [-7.907, 10.503, 11.467], [-6.426, 8.259, 11.576], [-1.448, 2.126, 11.736], [-2.686, 8.254, 11.832], [-8.613, 5.696, 11.848], [0.24, 4.874, 12.048], [-4.028, 4.676, 12.214], [-6.248, 10.834, 12.533], [-1.72, 5.667, 12.694], [-6.276, 4.921, 12.774], [-4.563, 9.677, 12.831], [-8.826, 9.031, 12.796], [-10.214, 7.03, 12.823], [0.638, 6.853, 12.839], [0.47, 1.734, 13.317], [-7.656, 6.844, 13.448], [-8.034, 11.5, 13.444], [-4.911, 2.909, 13.456], [2.066, 4.852, 13.442], [-2.612, 3.523, 13.513], [-5.252, 7.452, 13.634], [1.933, 2.838, 13.935], [-0.909, 6.859, 14.08], [-0.05, 3.584, 14.07], [-7.721, 4.864, 14.201], [-6.889, 9.406, 14.192], [-1.384, 1.489, 14.217], [-4.224, 5.406, 14.263], [-2.81, 7.441, 14.306], [-9.678, 5.419, 14.475], [-6.201, 5.941, 14.65], [-3.442, 2.011, 14.65], [-8.919, 9.924, 14.664], [-9.046, 7.891, 15.077], [-1.671, 5.206, 15.111], [-6.243, 3.9, 15.169], [-11.378, 7.149, 15.134], [0.664, 5.873, 15.129], [-4.396, 9.156, 15.192], [-1.75, 3.171, 15.396], [-7.362, 10.98, 15.441], [-4.502, 7.111, 15.484], [1.762, 3.745, 15.801], [3.204, 5.695, 15.81], [-6.495, 7.713, 15.831], [-3.727, 3.734, 15.857], [-0.975, 7.7, 15.905], [-7.868, 5.771, 15.972], [-9.834, 6.339, 16.316], [-0.202, 4.312, 16.191], [-2.944, 8.249, 16.268], [-8.156, 9.49, 16.611], [-2.577, 1.613, 16.584], [-5.343, 5.568, 16.622], [-5.862, 10.169, 16.693], [-0.295, 2.291, 16.608], [-3.06, 6.212, 16.669], [1.472, 5.467, 17.014], [-5.461, 3.518, 17.067], [-8.264, 7.477, 17.033], [-11.67, 6.05, 17.38], [-1.919, 4.065, 17.386], [-4.706, 8.011, 17.421], [-10.262, 8.005, 17.425], [-0.516, 6.004, 17.444], [-7.459, 4.042, 17.475], [-1.121, 0.692, 17.761], [-3.891, 4.628, 17.792], [-6.685, 8.576, 17.783], [0.634, 3.878, 18.145], [-2.133, 7.817, 18.19], [-9.089, 5.868, 18.211], [2.932, 4.555, 18.186], [-4.004, 2.573, 18.201], [-6.786, 6.538, 18.202], [-2.278, 5.756, 18.578], [-5.05, 9.72, 18.593], [0.505, 1.835, 18.558], [1.31, 6.341, 18.942], [-5.629, 4.385, 18.967], [-8.436, 8.334, 18.951], [-1.472, 2.381, 18.953], [-4.238, 6.332, 18.99], [-7.03, 10.28, 18.979], [-0.651, 6.915, 19.365], [-7.59, 4.971, 19.384], [-10.416, 8.891, 19.358], [-3.102, 4.18, 19.723], [-5.858, 8.144, 19.706], [-0.308, 0.258, 19.701], [-0.8, 4.851, 19.737], [-3.555, 8.823, 19.762], [-10.534, 6.852, 19.774], [-6.018, 6.074, 20.107], [-8.834, 10.016, 20.097], [-3.242, 2.128, 20.145], [-2.422, 6.676, 20.5], [-9.37, 4.732, 20.498], [0.337, 2.706, 20.492], [-5.192, 2.709, 20.55], [-7.981, 6.664, 20.529], [1.724, 4.662, 20.533], [-4.37, 7.265, 20.915], [-7.169, 11.164, 20.91], [-1.663, 3.215, 20.867]]}, "structure_relaxed_in_r2scan": {"lattice_angstrom": [[4.174, 5.904, 0.0], [-12.523, 5.904, 0.0], [-2.842, 3.99, 39.347]], "species": ["Ni", "Ni", "Ni", "Ni", "Ni", "Ni", "B", "B", "B", "Ni", "Ni", "Ni", "Ni", "Ni", "Ni", "B", "B", "B", "Ni", "Ni", "Ni", "Ni", "Ni", "Ni", "B", "B", "B", "Ni", "Ni", "Ni", "Ni", "B", "Ni", "Ni", "B", "Ni", "Ni", "Ni", "Ni", "Ni", "Ni", "P", "P", "P", "In", "P", "In", "In", "P", "In", "In", "In", "P", "P", "In", "P", "In", "P", "P", "P", "In", "P", "In", "In", "P", "In", "P", "In", "In", "P", "In", "P", "In", "P", "In", "In", "In", "In", "P", "P", "P", "P", "In", "In", "In", "In", "P", "P", "P", "P", "In", "In", "In", "In", "P", "P", "P", "P", "In", "In", "In", "In", "P", "P", "P", "P", "In", "In", "In", "In", "P", "P", "P", "P", "In", "In", "In", "In", "P", "P", "P", "P", "In", "P", "In", "In", "P", "In", "P", "P", "P", "In", "In", "P", "P", "P", "In", "In", "In", "P", "In", "In", "In", "P", "P", "P", "B", "Ni", "Ni", "Ni", "Ni", "Ni", "Ni", "B", "Ni", "Ni", "Ni", "Ni", "Ni", "Ni", "B", "B", "Ni", "B", "Ni", "Ni", "Ni", "Ni", "Ni", "B", "B", "B", "Ni", "Ni", "Ni", "Ni", "Ni", "Ni", "B", "B", "B", "Ni", "Ni", "Ni", "Ni", "Ni", "Ni", "B", "B", "B", "Ni", "Ni", "Ni", "Ni", "Ni", "Ni", "B", "B", "B", "Ni", "Ni", "Ni", "Ni", "Ni", "Ni", "B", "B", "B", "Ni", "Ni", "Ni", "Ni", "Ni", "Ni", "B", "B", "B", "Ni", "Ni", "Ni", "Ni", "Ni", "Ni", "B", "B", "B", "Ni", "Ni", "Ni", "Ni", "Ni", "Ni", "B", "B", "B", "Ni", "Ni", "Ni", "Ni", "Ni", "Ni", "B", "B", "B"], "cartesian_positions_angstrom": [[-4.487, 5.14, -18.09], [-7.279, 9.001, -18.08], [-1.665, 1.197, -18.057], [-9.579, 8.365, -18.049], [0.196, 6.418, -18.034], [-6.788, 4.447, -18.033], [-9.694, 6.313, -17.704], [0.072, 4.363, -17.635], [-2.686, 8.321, -17.626], [-11.672, 6.836, -17.382], [-3.293, 2.986, -17.359], [-6.125, 6.872, -17.333], [-1.865, 4.948, -17.315], [-4.684, 8.818, -17.297], [-8.897, 10.803, -17.262], [-8.111, 7.501, -16.876], [1.692, 5.53, -16.89], [-5.264, 3.587, -16.865], [-3.489, 6.713, -16.53], [-6.415, 10.585, -16.558], [-8.309, 5.402, -16.495], [1.487, 3.419, -16.481], [-1.185, 7.518, -16.48], [-0.907, 2.868, -16.42], [-3.641, 4.697, -16.325], [-6.476, 8.542, -16.162], [-0.908, 0.82, -16.119], [0.021, 5.248, -15.728], [1.346, 7.228, -15.763], [-9.9, 7.157, -15.719], [-5.632, 5.247, -15.668], [0.616, 1.846, -15.654], [-2.939, 9.174, -15.627], [-8.376, 9.135, -15.603], [-4.96, 9.58, -15.381], [-7.361, 6.983, -15.045], [-5.011, 7.644, -15.001], [-4.254, 3.33, -15.017], [-11.939, 5.911, -14.955], [2.457, 5.175, -14.993], [-2.216, 4.877, -14.872], [-9.766, 5.355, -14.483], [-7.264, 4.941, -14.209], [-4.138, 5.544, -14.1], [-1.859, 7.448, -14.04], [-0.206, 4.545, -13.668], [-2.132, 2.564, -13.684], [1.828, 2.828, -13.703], [-8.55, 10.389, -13.483], [-6.588, 8.705, -13.294], [-8.336, 5.828, -11.695], [-4.214, 5.954, -11.518], [-10.406, 7.392, -11.518], [-2.05, 7.318, -11.492], [0.026, 5.835, -11.444], [-2.083, 1.45, -11.411], [-8.321, 11.841, -11.38], [-6.318, 7.347, -11.198], [-8.356, 4.429, -9.487], [-4.178, 4.432, -9.447], [-2.086, 8.87, -9.454], [0.035, 4.38, -9.362], [-2.089, 2.975, -9.382], [-10.399, 8.818, -9.393], [-8.354, 10.342, -9.321], [-6.272, 8.9, -9.232], [-2.085, 7.395, -7.342], [-8.341, 5.878, -7.346], [-4.154, 5.887, -7.33], [-2.101, 1.491, -7.299], [-0.0, 5.903, -7.311], [-10.42, 7.363, -7.296], [4.161, 5.932, -7.273], [-6.25, 7.344, -7.241], [-6.262, 8.855, -5.218], [-6.262, 2.952, -5.218], [-10.436, 8.855, -5.218], [-2.087, 2.952, -5.218], [-8.349, 4.428, -5.218], [-4.174, 4.428, -5.218], [-8.349, 10.331, -5.218], [0.0, 4.428, -5.218], [-8.349, 5.904, -3.131], [-4.174, 5.904, -3.131], [-12.524, 5.904, -3.131], [0.0, 5.904, -3.131], [-6.262, 7.38, -3.131], [-2.087, 7.38, -3.131], [-10.436, 7.38, -3.131], [-2.087, 1.476, -3.131], [-6.262, 8.855, -1.044], [-6.262, 2.952, -1.044], [-10.436, 8.855, -1.044], [-2.087, 2.952, -1.044], [-8.349, 4.428, -1.044], [-4.174, 4.428, -1.044], [-8.349, 10.331, -1.044], [0.0, 4.428, -1.044], [-8.349, 5.904, 1.044], [-4.174, 5.904, 1.044], [-12.524, 5.904, 1.044], [0.0, 5.904, 1.044], [-6.262, 7.38, 1.044], [-2.087, 7.38, 1.044], [-10.436, 7.38, 1.044], [-2.087, 1.476, 1.044], [-6.262, 8.855, 3.131], [-6.262, 2.952, 3.131], [-10.436, 8.855, 3.131], [-2.087, 2.952, 3.131], [-8.349, 4.428, 3.131], [-4.174, 4.428, 3.131], [-8.349, 10.331, 3.131], [0.0, 4.428, 3.131], [-8.349, 5.904, 5.218], [-4.174, 5.904, 5.218], [-12.524, 5.904, 5.218], [0.0, 5.904, 5.218], [-6.262, 7.38, 5.218], [-2.087, 7.38, 5.218], [-10.436, 7.38, 5.218], [-2.087, 1.476, 5.218], [1.995, 3.105, 7.136], [-8.337, 10.281, 7.24], [-2.052, 3.003, 7.291], [-6.232, 8.836, 7.289], [-8.353, 4.419, 7.315], [-2.114, 8.802, 7.356], [-4.195, 4.383, 7.367], [-0.039, 4.585, 7.412], [-10.498, 7.446, 9.072], [-8.311, 11.781, 9.264], [-8.394, 6.027, 9.287], [-6.189, 7.26, 9.274], [-1.994, 1.508, 9.389], [-2.204, 7.356, 9.483], [-0.011, 6.061, 9.634], [-4.163, 5.666, 9.624], [1.804, 2.964, 11.13], [-7.878, 10.487, 11.458], [-6.42, 8.242, 11.57], [-1.447, 2.314, 11.736], [-2.712, 8.247, 11.846], [-8.621, 5.697, 11.834], [0.267, 4.897, 11.994], [-4.036, 4.649, 12.21], [-6.235, 10.856, 12.509], [-1.697, 5.663, 12.698], [-6.253, 4.94, 12.783], [-4.573, 9.678, 12.839], [-8.823, 9.037, 12.799], [-10.221, 7.042, 12.825], [0.662, 6.868, 12.844], [0.466, 1.722, 13.351], [-7.658, 6.822, 13.45], [-8.026, 11.474, 13.451], [-4.912, 2.893, 13.428], [2.06, 4.847, 13.46], [-2.628, 3.549, 13.558], [-5.246, 7.446, 13.635], [1.93, 2.826, 13.941], [-0.888, 6.851, 14.086], [-0.038, 3.562, 14.092], [-7.723, 4.86, 14.19], [-6.907, 9.393, 14.215], [-1.386, 1.487, 14.197], [-4.211, 5.402, 14.272], [-2.796, 7.424, 14.316], [-9.706, 5.401, 14.468], [-6.182, 5.953, 14.67], [-3.443, 2.021, 14.668], [-8.931, 9.914, 14.675], [-9.042, 7.878, 15.076], [-1.65, 5.211, 15.118], [-6.236, 3.904, 15.156], [-11.363, 7.137, 15.151], [0.68, 5.88, 15.127], [-4.382, 9.139, 15.188], [-1.74, 3.168, 15.406], [-7.354, 10.984, 15.467], [-4.503, 7.109, 15.497], [1.775, 3.745, 15.808], [3.214, 5.698, 15.797], [-6.5, 7.706, 15.842], [-3.732, 3.73, 15.867], [-0.97, 7.695, 15.906], [-7.865, 5.76, 15.949], [-9.818, 6.331, 16.32], [-0.187, 4.307, 16.199], [-2.932, 8.245, 16.277], [-8.163, 9.486, 16.612], [-2.574, 1.614, 16.586], [-5.352, 5.563, 16.62], [-5.854, 10.156, 16.693], [-0.29, 2.283, 16.614], [-3.065, 6.206, 16.666], [1.475, 5.468, 17.018], [-5.466, 3.513, 17.064], [-8.267, 7.464, 17.034], [-11.668, 6.046, 17.384], [-1.915, 4.06, 17.384], [-4.704, 8.006, 17.42], [-10.261, 7.997, 17.42], [-0.516, 5.998, 17.444], [-7.463, 4.036, 17.467], [-1.12, 0.682, 17.756], [-3.889, 4.624, 17.792], [-6.679, 8.569, 17.786], [0.633, 3.876, 18.146], [-2.142, 7.808, 18.19], [-9.09, 5.862, 18.204], [2.932, 4.553, 18.187], [-4.014, 2.563, 18.197], [-6.791, 6.53, 18.208], [-2.287, 5.75, 18.575], [-5.047, 9.716, 18.601], [0.512, 1.839, 18.562], [1.314, 6.339, 18.949], [-5.635, 4.383, 18.966], [-8.435, 8.329, 18.952], [-1.471, 2.38, 18.945], [-4.24, 6.327, 18.995], [-7.032, 10.269, 18.977], [-0.651, 6.908, 19.359], [-7.601, 4.962, 19.379], [-10.418, 8.876, 19.348], [-3.106, 4.166, 19.711], [-5.862, 8.138, 19.704], [-0.303, 0.251, 19.7], [-0.809, 4.849, 19.74], [-3.559, 8.81, 19.772], [-10.534, 6.837, 19.773], [-6.031, 6.072, 20.108], [-8.828, 10.012, 20.1], [-3.244, 2.121, 20.134], [-2.419, 6.671, 20.51], [-9.374, 4.718, 20.504], [0.337, 2.695, 20.49], [-5.198, 2.704, 20.542], [-7.996, 6.666, 20.53], [1.725, 4.651, 20.523], [-4.389, 7.244, 20.899], [-7.175, 11.144, 20.901], [-1.658, 3.208, 20.855]]}}, {"contact_face": "(110)", "contact_strains_percent": [1.1, -5.1], "area_angstrom2": 98.6, "formula": "B56In48Ni125P49", "electron_barrier_eV": 0.33, "hole_barrier_eV": 1.01, "interface_energy_J_per_m2": 0.91, "k_mesh": [4, 2, 1], "largest_force_eV_per_angstrom": 0.053, "relaxation_settled": true, "thickest_mixed_layer_angstrom": 1.2, "contact_atoms": 181, "contact_atoms_over_3.6_angstrom_from_the_semiconductors": 118, "structure_from_the_learned_potential": {"lattice_angstrom": [[4.174, 5.904, 0.0], [-12.523, 5.904, 0.0], [-0.972, -3.311, 40.396]], "species": ["Ni", "Ni", "Ni", "Ni", "Ni", "Ni", "Ni", "B", "B", "B", "B", "B", "B", "B", "B", "B", "B", "B", "B", "B", "B", "Ni", "Ni", "Ni", "Ni", "Ni", "Ni", "Ni", "Ni", "Ni", "Ni", "Ni", "Ni", "Ni", "Ni", "Ni", "Ni", "Ni", "Ni", "Ni", "P", "P", "P", "P", "In", "In", "In", "In", "In", "In", "In", "P", "In", "P", "P", "P", "P", "P", "In", "P", "P", "In", "In", "In", "In", "In", "In", "In", "P", "P", "P", "P", "In", "In", "In", "In", "P", "P", "P", "P", "In", "In", "In", "In", "P", "P", "P", "P", "In", "In", "In", "In", "P", "P", "P", "P", "In", "In", "In", "In", "P", "P", "P", "P", "In", "In", "In", "In", "P", "P", "P", "P", "P", "In", "P", "P", "In", "P", "In", "In", "In", "P", "P", "P", "In", "In", "In", "P", "Ni", "Ni", "P", "P", "In", "In", "In", "In", "P", "P", "P", "Ni", "Ni", "Ni", "Ni", "Ni", "Ni", "Ni", "Ni", "Ni", "Ni", "Ni", "Ni", "Ni", "Ni", "Ni", "Ni", "Ni", "Ni", "Ni", "Ni", "B", "B", "B", "B", "B", "B", "B", "B", "B", "B", "B", "B", "B", "B", "Ni", "Ni", "Ni", "Ni", "Ni", "Ni", "Ni", "Ni", "Ni", "Ni", "Ni", "Ni", "Ni", "Ni", "Ni", "Ni", "Ni", "Ni", "Ni", "Ni", "Ni", "Ni", "Ni", "Ni", "Ni", "Ni", "Ni", "Ni", "B", "B", "B", "B", "B", "B", "B", "B", "B", "B", "B", "B", "B", "B", "Ni", "Ni", "Ni", "Ni", "Ni", "Ni", "Ni", "Ni", "Ni", "Ni", "Ni", "Ni", "Ni", "Ni", "Ni", "Ni", "Ni", "Ni", "Ni", "Ni", "Ni", "Ni", "Ni", "Ni", "Ni", "Ni", "Ni", "Ni", "B", "B", "B", "B", "B", "B", "B", "B", "B", "B", "B", "B", "B", "B", "Ni", "Ni", "Ni", "Ni", "Ni", "Ni", "Ni", "Ni", "Ni", "Ni", "Ni", "Ni", "Ni", "Ni", "Ni", "Ni", "Ni", "Ni", "Ni", "Ni", "Ni"], "cartesian_positions_angstrom": [[-6.79, 4.846, -15.441], [3.335, 5.671, -15.372], [-0.259, 3.956, -15.332], [-3.27, 6.483, -15.342], [-3.857, 2.279, -15.306], [-6.191, 9.123, -15.311], [-9.798, 7.307, -15.275], [-8.006, 8.293, -14.797], [-4.761, 7.747, -14.805], [-1.456, 7.326, -14.762], [-2.107, 3.155, -14.749], [1.199, 2.614, -14.747], [-5.364, 3.608, -14.772], [-5.082, 5.682, -14.776], [1.53, 4.832, -14.75], [-11.599, 6.481, -14.761], [-7.707, 10.369, -14.757], [-1.778, 5.226, -14.741], [1.795, 6.874, -14.726], [-4.414, 9.99, -14.728], [-8.314, 6.034, -14.711], [-2.968, 8.618, -14.234], [-6.553, 6.994, -14.196], [-9.511, 9.47, -14.155], [-0.606, 1.841, -14.136], [0.019, 6.053, -14.115], [-3.649, 4.413, -14.116], [-10.147, 5.259, -13.972], [-7.538, 4.945, -13.168], [2.314, 5.744, -13.056], [-1.42, 4.094, -13.049], [-5.091, 2.576, -13.026], [0.897, 3.719, -13.01], [-2.171, 6.403, -13.0], [-7.39, 9.317, -12.995], [-4.558, 6.638, -12.97], [-2.762, 2.092, -12.944], [-8.591, 7.253, -12.929], [-4.985, 8.978, -12.939], [-11.105, 7.272, -12.838], [-2.987, 8.239, -12.035], [-9.752, 8.925, -11.994], [-6.464, 7.475, -11.951], [-0.732, 2.172, -11.941], [-3.702, 4.597, -11.656], [0.056, 6.026, -11.573], [-8.2, 11.344, -11.466], [-9.382, 5.345, -11.441], [-2.268, 8.854, -9.559], [-1.802, 2.843, -9.483], [-6.33, 8.552, -9.476], [0.027, 4.669, -9.376], [2.153, 3.266, -9.388], [-8.562, 4.375, -9.266], [-4.128, 4.096, -9.27], [-8.162, 10.35, -9.153], [-2.146, 7.403, -7.39], [-10.417, 7.507, -7.391], [-4.153, 5.829, -7.34], [-2.019, 1.477, -7.319], [-6.268, 7.254, -7.291], [-8.427, 5.916, -7.265], [-0.01, 6.004, -7.239], [-12.435, 5.996, -7.184], [-6.262, 8.855, -5.218], [-6.262, 2.952, -5.218], [-10.436, 8.855, -5.218], [-2.087, 2.952, -5.218], [-8.349, 4.428, -5.218], [-4.174, 4.428, -5.218], [-8.349, 10.331, -5.218], [0.0, 4.428, -5.218], [-8.349, 5.904, -3.131], [-4.174, 5.904, -3.131], [-12.524, 5.904, -3.131], [0.0, 5.904, -3.131], [-6.262, 7.38, -3.131], [-2.087, 7.38, -3.131], [-10.436, 7.38, -3.131], [-2.087, 1.476, -3.131], [-6.262, 8.855, -1.044], [-6.262, 2.952, -1.044], [-10.436, 8.855, -1.044], [-2.087, 2.952, -1.044], [-8.349, 4.428, -1.044], [-4.174, 4.428, -1.044], [-8.349, 10.331, -1.044], [0.0, 4.428, -1.044], [-8.349, 5.904, 1.044], [-4.174, 5.904, 1.044], [-12.524, 5.904, 1.044], [0.0, 5.904, 1.044], [-6.262, 7.38, 1.044], [-2.087, 7.38, 1.044], [-10.436, 7.38, 1.044], [-2.087, 1.476, 1.044], [-6.262, 8.855, 3.131], [-6.262, 2.952, 3.131], [-10.436, 8.855, 3.131], [-2.087, 2.952, 3.131], [-8.349, 4.428, 3.131], [-4.174, 4.428, 3.131], [-8.349, 10.331, 3.131], [0.0, 4.428, 3.131], [-8.349, 5.904, 5.218], [-4.174, 5.904, 5.218], [-12.524, 5.904, 5.218], [0.0, 5.904, 5.218], [-6.262, 7.38, 5.218], [-2.087, 7.38, 5.218], [-10.436, 7.38, 5.218], [-2.087, 1.476, 5.218], [-8.429, 4.327, 7.21], [-2.01, 3.086, 7.234], [-4.173, 4.423, 7.274], [-8.374, 10.235, 7.275], [-2.132, 8.857, 7.305], [0.091, 4.521, 7.345], [-6.309, 8.745, 7.354], [-10.453, 8.786, 7.381], [0.13, 6.379, 9.121], [-1.828, 1.733, 9.354], [-10.441, 7.02, 9.357], [-6.424, 7.154, 9.367], [3.996, 5.68, 9.401], [-8.348, 5.432, 9.485], [-4.396, 5.568, 9.528], [-1.817, 7.968, 9.683], [-2.74, 6.552, 11.195], [-5.036, 3.313, 11.333], [-0.724, 5.397, 11.371], [-10.356, 7.546, 11.482], [-7.593, 3.656, 11.662], [-1.17, 2.565, 11.72], [2.699, 4.665, 11.747], [-6.747, 7.792, 11.793], [-4.082, 5.139, 12.268], [-0.18, 7.342, 12.348], [-10.491, 5.56, 12.375], [1.119, 2.631, 13.073], [-9.03, 8.1, 13.135], [-4.53, 7.34, 13.223], [-1.976, 5.194, 13.237], [-2.157, 7.679, 13.282], [0.4, 4.881, 13.253], [-3.39, 3.192, 13.287], [-5.42, 9.628, 13.266], [-6.02, 5.369, 13.296], [-7.705, 10.062, 13.294], [-8.368, 5.805, 13.335], [-0.046, 0.549, 13.326], [1.781, 6.823, 13.356], [-0.988, 2.843, 14.297], [-6.874, 7.795, 14.32], [2.618, 4.496, 14.335], [-7.439, 3.624, 14.4], [-3.944, 5.301, 14.539], [-10.476, 6.165, 14.479], [-0.297, 7.018, 14.546], [0.82, 3.649, 14.938], [-5.089, 8.602, 14.979], [0.541, 1.641, 14.964], [-8.399, 9.087, 14.972], [-8.671, 7.062, 14.978], [-5.409, 6.587, 15.017], [-2.129, 6.254, 15.03], [-2.459, 4.017, 15.044], [-2.706, 2.076, 15.06], [-8.127, 11.164, 15.021], [-8.969, 4.814, 15.046], [1.153, 5.681, 15.052], [-5.724, 4.419, 15.114], [-1.809, 8.325, 15.154], [-10.188, 8.308, 15.55], [-0.686, 4.877, 15.59], [-7.198, 5.746, 15.598], [-1.229, 0.714, 15.584], [-6.592, 9.9, 15.6], [-3.598, 7.442, 15.638], [-4.234, 3.223, 15.724], [-4.456, 9.659, 16.796], [-11.617, 6.303, 16.754], [-2.05, 2.944, 16.838], [-5.052, 5.456, 16.832], [-8.033, 7.982, 16.759], [1.512, 4.608, 16.777], [-1.451, 7.147, 16.848], [-5.782, 7.698, 16.781], [-8.76, 10.234, 16.769], [0.812, 6.867, 16.797], [-6.388, 3.496, 16.887], [-9.352, 6.013, 16.766], [0.188, 2.652, 16.755], [-2.789, 5.196, 16.816], [-6.608, 9.958, 17.976], [-1.226, 0.676, 17.977], [-4.212, 3.21, 18.06], [-7.208, 5.743, 17.987], [-10.184, 8.267, 17.951], [-0.631, 4.892, 17.982], [-3.624, 7.429, 18.007], [-8.996, 4.899, 18.543], [0.553, 1.528, 18.53], [-2.424, 4.078, 18.579], [-5.419, 6.588, 18.565], [-8.398, 9.106, 18.536], [1.156, 5.735, 18.548], [-1.835, 8.257, 18.602], [-5.122, 8.688, 18.572], [-8.094, 11.222, 18.547], [-2.721, 1.921, 18.587], [-5.711, 4.497, 18.607], [-8.698, 7.004, 18.549], [0.851, 3.619, 18.56], [-2.129, 6.147, 18.591], [-7.507, 3.636, 19.155], [-10.484, 6.166, 19.126], [-0.936, 2.784, 19.141], [-3.92, 5.331, 19.165], [-6.909, 7.851, 19.132], [2.641, 4.466, 19.128], [-0.336, 6.987, 19.158], [-8.336, 5.879, 20.326], [1.211, 2.497, 20.326], [-1.762, 5.027, 20.35], [-4.758, 7.571, 20.334], [-7.737, 10.093, 20.323], [1.813, 6.709, 20.343], [-5.347, 3.351, 20.354], [-5.484, 9.822, 20.334], [-0.107, 0.534, 20.324], [-3.084, 3.06, 20.348], [-6.081, 5.606, 20.348], [-9.057, 8.129, 20.317], [0.492, 4.747, 20.33], [-2.494, 7.281, 20.343], [-10.484, 6.151, 21.518], [-0.933, 2.774, 21.531], [-3.921, 5.308, 21.536], [-6.9, 7.855, 21.522], [2.639, 4.471, 21.522], [-0.336, 6.99, 21.535], [-7.503, 3.646, 21.53], [-8.692, 7.005, 22.079], [0.849, 3.63, 22.098], [-2.13, 6.143, 22.102], [-5.12, 8.714, 22.1], [-8.098, 11.217, 22.094], [-2.727, 1.935, 22.103], [-5.712, 4.488, 22.104], [-8.997, 4.895, 22.118], [0.55, 1.496, 22.114], [-2.428, 4.036, 22.119], [-5.419, 6.58, 22.115], [-8.393, 9.115, 22.099], [1.146, 5.716, 22.123], [-1.831, 8.269, 22.099], [-7.206, 5.75, 22.688], [-10.185, 8.263, 22.658], [-0.64, 4.881, 22.694], [-3.628, 7.429, 22.633], [-6.613, 9.959, 22.701], [-1.241, 0.666, 22.687], [-4.22, 3.201, 22.681], [-8.017, 7.988, 23.854], [1.495, 4.595, 23.905], [-1.464, 7.139, 23.839], [-4.467, 9.696, 23.893], [-11.614, 6.271, 23.898], [-2.069, 2.908, 23.884], [-5.055, 5.459, 23.879], [-9.358, 6.041, 23.867], [0.182, 2.622, 23.87], [-2.793, 5.163, 23.872], [-5.777, 7.719, 23.88], [-8.77, 10.222, 23.878], [0.78, 6.849, 23.888], [-6.389, 3.496, 23.841]]}, "structure_relaxed_in_r2scan": {"lattice_angstrom": [[4.174, 5.904, 0.0], [-12.523, 5.904, 0.0], [-0.971, -3.31, 40.436]], "species": ["Ni", "Ni", "Ni", "Ni", "Ni", "Ni", "Ni", "B", "B", "B", "B", "B", "B", "B", "B", "B", "B", "B", "B", "B", "B", "Ni", "Ni", "Ni", "Ni", "Ni", "Ni", "Ni", "Ni", "Ni", "Ni", "Ni", "Ni", "Ni", "Ni", "Ni", "Ni", "Ni", "Ni", "Ni", "P", "P", "P", "P", "In", "In", "In", "In", "In", "In", "In", "P", "In", "P", "P", "P", "P", "P", "In", "P", "P", "In", "In", "In", "In", "In", "In", "In", "P", "P", "P", "P", "In", "In", "In", "In", "P", "P", "P", "P", "In", "In", "In", "In", "P", "P", "P", "P", "In", "In", "In", "In", "P", "P", "P", "P", "In", "In", "In", "In", "P", "P", "P", "P", "In", "In", "In", "In", "P", "P", "P", "P", "P", "In", "P", "P", "In", "P", "In", "In", "In", "P", "P", "P", "In", "In", "In", "P", "Ni", "Ni", "P", "P", "In", "In", "In", "In", "P", "P", "P", "Ni", "Ni", "Ni", "Ni", "Ni", "Ni", "Ni", "Ni", "Ni", "Ni", "Ni", "Ni", "Ni", "Ni", "Ni", "Ni", "Ni", "Ni", "Ni", "Ni", "B", "B", "B", "B", "B", "B", "B", "B", "B", "B", "B", "B", "B", "B", "Ni", "Ni", "Ni", "Ni", "Ni", "Ni", "Ni", "Ni", "Ni", "Ni", "Ni", "Ni", "Ni", "Ni", "Ni", "Ni", "Ni", "Ni", "Ni", "Ni", "Ni", "Ni", "Ni", "Ni", "Ni", "Ni", "Ni", "Ni", "B", "B", "B", "B", "B", "B", "B", "B", "B", "B", "B", "B", "B", "B", "Ni", "Ni", "Ni", "Ni", "Ni", "Ni", "Ni", "Ni", "Ni", "Ni", "Ni", "Ni", "Ni", "Ni", "Ni", "Ni", "Ni", "Ni", "Ni", "Ni", "Ni", "Ni", "Ni", "Ni", "Ni", "Ni", "Ni", "Ni", "B", "B", "B", "B", "B", "B", "B", "B", "B", "B", "B", "B", "B", "B", "Ni", "Ni", "Ni", "Ni", "Ni", "Ni", "Ni", "Ni", "Ni", "Ni", "Ni", "Ni", "Ni", "Ni", "Ni", "Ni", "Ni", "Ni", "Ni", "Ni", "Ni"], "cartesian_positions_angstrom": [[-6.79, 4.85, -15.443], [3.332, 5.662, -15.386], [-0.278, 3.96, -15.354], [-3.275, 6.487, -15.358], [-3.861, 2.283, -15.332], [-6.207, 9.12, -15.33], [-9.811, 7.31, -15.299], [-8.008, 8.274, -14.805], [-4.758, 7.771, -14.811], [-1.463, 7.34, -14.777], [-2.106, 3.126, -14.758], [1.204, 2.654, -14.785], [-5.359, 3.596, -14.788], [-5.077, 5.688, -14.787], [1.523, 4.819, -14.779], [-11.604, 6.48, -14.762], [-7.715, 10.359, -14.761], [-1.787, 5.235, -14.761], [1.801, 6.885, -14.749], [-4.42, 9.963, -14.759], [-8.312, 6.066, -14.747], [-2.961, 8.637, -14.224], [-6.546, 6.984, -14.194], [-9.518, 9.452, -14.167], [-0.589, 1.839, -14.134], [0.013, 6.052, -14.142], [-3.65, 4.415, -14.134], [-10.135, 5.257, -14.014], [-7.596, 4.962, -13.19], [2.305, 5.722, -13.091], [-1.422, 4.108, -13.075], [-5.071, 2.556, -13.044], [0.896, 3.7, -13.01], [-2.182, 6.4, -13.028], [-7.414, 9.359, -12.969], [-4.552, 6.637, -12.971], [-2.738, 2.086, -12.963], [-8.597, 7.26, -12.936], [-5.001, 8.975, -12.944], [-11.116, 7.22, -12.809], [-2.992, 8.21, -12.017], [-9.752, 8.925, -11.994], [-6.469, 7.506, -11.926], [-0.716, 2.235, -11.912], [-3.719, 4.582, -11.666], [0.085, 6.045, -11.588], [-8.288, 11.395, -11.401], [-9.442, 5.338, -11.469], [-2.258, 8.872, -9.562], [-1.78, 2.867, -9.456], [-6.306, 8.53, -9.448], [0.046, 4.69, -9.387], [2.164, 3.26, -9.396], [-8.558, 4.379, -9.293], [-4.11, 4.1, -9.269], [-8.149, 10.321, -9.119], [-2.144, 7.418, -7.382], [-10.416, 7.508, -7.386], [-4.141, 5.829, -7.346], [-2.013, 1.478, -7.309], [-6.268, 7.244, -7.267], [-8.435, 5.906, -7.28], [-0.008, 6.007, -7.242], [-12.43, 5.994, -7.183], [-6.262, 8.855, -5.218], [-6.262, 2.952, -5.218], [-10.436, 8.855, -5.218], [-2.087, 2.952, -5.218], [-8.349, 4.428, -5.218], [-4.174, 4.428, -5.218], [-8.349, 10.331, -5.218], [0.0, 4.428, -5.218], [-8.349, 5.904, -3.131], [-4.174, 5.904, -3.131], [-12.524, 5.904, -3.131], [0.0, 5.904, -3.131], [-6.262, 7.38, -3.131], [-2.087, 7.38, -3.131], [-10.436, 7.38, -3.131], [-2.087, 1.476, -3.131], [-6.262, 8.855, -1.044], [-6.262, 2.952, -1.044], [-10.436, 8.855, -1.044], [-2.087, 2.952, -1.044], [-8.349, 4.428, -1.044], [-4.174, 4.428, -1.044], [-8.349, 10.331, -1.044], [0.0, 4.428, -1.044], [-8.349, 5.904, 1.044], [-4.174, 5.904, 1.044], [-12.524, 5.904, 1.044], [0.0, 5.904, 1.044], [-6.262, 7.38, 1.044], [-2.087, 7.38, 1.044], [-10.436, 7.38, 1.044], [-2.087, 1.476, 1.044], [-6.262, 8.855, 3.131], [-6.262, 2.952, 3.131], [-10.436, 8.855, 3.131], [-2.087, 2.952, 3.131], [-8.349, 4.428, 3.131], [-4.174, 4.428, 3.131], [-8.349, 10.331, 3.131], [0.0, 4.428, 3.131], [-8.349, 5.904, 5.218], [-4.174, 5.904, 5.218], [-12.524, 5.904, 5.218], [0.0, 5.904, 5.218], [-6.262, 7.38, 5.218], [-2.087, 7.38, 5.218], [-10.436, 7.38, 5.218], [-2.087, 1.476, 5.218], [-8.423, 4.324, 7.189], [-2.002, 3.097, 7.234], [-4.171, 4.425, 7.263], [-8.374, 10.23, 7.247], [-2.126, 8.863, 7.295], [0.102, 4.536, 7.344], [-6.307, 8.749, 7.352], [-10.452, 8.769, 7.385], [0.15, 6.41, 9.12], [-1.795, 1.75, 9.36], [-10.45, 6.982, 9.349], [-6.426, 7.167, 9.365], [3.964, 5.636, 9.396], [-8.325, 5.406, 9.475], [-4.436, 5.522, 9.548], [-1.806, 7.989, 9.671], [-2.741, 6.567, 11.175], [-4.986, 3.351, 11.316], [-0.711, 5.446, 11.368], [-10.346, 7.537, 11.471], [-7.581, 3.63, 11.663], [-1.178, 2.566, 11.729], [2.695, 4.638, 11.741], [-6.756, 7.804, 11.784], [-4.081, 5.175, 12.268], [-0.2, 7.362, 12.331], [-10.516, 5.551, 12.342], [1.128, 2.599, 13.084], [-9.035, 8.096, 13.143], [-4.567, 7.351, 13.221], [-1.976, 5.158, 13.211], [-2.196, 7.64, 13.297], [0.407, 4.847, 13.248], [-3.381, 3.176, 13.307], [-5.427, 9.641, 13.287], [-6.023, 5.361, 13.311], [-7.704, 10.053, 13.297], [-8.375, 5.814, 13.322], [-0.05, 0.542, 13.32], [1.762, 6.802, 13.337], [-0.991, 2.825, 14.317], [-6.883, 7.797, 14.334], [2.619, 4.49, 14.333], [-7.444, 3.623, 14.397], [-3.944, 5.302, 14.525], [-10.478, 6.158, 14.449], [-0.305, 7.024, 14.529], [0.831, 3.648, 14.948], [-5.087, 8.591, 14.99], [0.535, 1.607, 14.982], [-8.402, 9.096, 14.984], [-8.676, 7.036, 14.992], [-5.407, 6.593, 15.026], [-2.131, 6.238, 15.037], [-2.461, 4.022, 15.043], [-2.717, 2.041, 15.063], [-8.125, 11.167, 15.031], [-8.966, 4.846, 15.048], [1.152, 5.693, 15.044], [-5.724, 4.419, 15.112], [-1.81, 8.319, 15.146], [-10.19, 8.296, 15.548], [-0.681, 4.878, 15.579], [-7.197, 5.743, 15.606], [-1.234, 0.698, 15.589], [-6.587, 9.9, 15.599], [-3.595, 7.442, 15.646], [-4.239, 3.222, 15.724], [-4.456, 9.662, 16.794], [-11.614, 6.301, 16.759], [-2.059, 2.932, 16.832], [-5.049, 5.465, 16.824], [-8.032, 7.975, 16.757], [1.514, 4.6, 16.764], [-1.456, 7.14, 16.844], [-5.781, 7.708, 16.789], [-8.758, 10.229, 16.777], [0.801, 6.858, 16.8], [-6.38, 3.499, 16.883], [-9.355, 6.018, 16.764], [0.181, 2.654, 16.747], [-2.788, 5.19, 16.808], [-6.614, 9.955, 17.987], [-1.232, 0.675, 17.982], [-4.21, 3.205, 18.061], [-7.208, 5.739, 17.997], [-10.188, 8.267, 17.956], [-0.628, 4.888, 17.986], [-3.628, 7.428, 18.015], [-8.996, 4.9, 18.554], [0.551, 1.512, 18.538], [-2.419, 4.079, 18.586], [-5.417, 6.579, 18.575], [-8.401, 9.102, 18.552], [1.155, 5.741, 18.558], [-1.835, 8.251, 18.608], [-5.121, 8.694, 18.58], [-8.094, 11.232, 18.557], [-2.727, 1.91, 18.592], [-5.707, 4.495, 18.609], [-8.699, 6.999, 18.557], [0.853, 3.621, 18.565], [-2.13, 6.149, 18.592], [-7.508, 3.635, 19.158], [-10.48, 6.164, 19.135], [-0.933, 2.782, 19.139], [-3.919, 5.325, 19.175], [-6.912, 7.848, 19.138], [2.64, 4.464, 19.131], [-0.342, 6.983, 19.172], [-8.332, 5.878, 20.343], [1.212, 2.491, 20.333], [-1.758, 5.028, 20.36], [-4.764, 7.572, 20.347], [-7.74, 10.092, 20.34], [1.811, 6.706, 20.355], [-5.346, 3.345, 20.362], [-5.489, 9.824, 20.343], [-0.111, 0.534, 20.333], [-3.083, 3.061, 20.354], [-6.081, 5.603, 20.358], [-9.058, 8.128, 20.332], [0.493, 4.742, 20.34], [-2.503, 7.282, 20.355], [-10.486, 6.149, 21.529], [-0.936, 2.777, 21.541], [-3.918, 5.308, 21.547], [-6.904, 7.853, 21.547], [2.635, 4.468, 21.539], [-0.338, 6.994, 21.554], [-7.502, 3.641, 21.538], [-8.697, 6.995, 22.102], [0.849, 3.625, 22.113], [-2.131, 6.151, 22.118], [-5.117, 8.721, 22.116], [-8.098, 11.216, 22.114], [-2.727, 1.94, 22.122], [-5.711, 4.488, 22.123], [-8.999, 4.891, 22.132], [0.549, 1.502, 22.121], [-2.428, 4.036, 22.132], [-5.42, 6.566, 22.128], [-8.394, 9.12, 22.116], [1.145, 5.72, 22.134], [-1.837, 8.272, 22.117], [-7.21, 5.745, 22.709], [-10.186, 8.261, 22.679], [-0.639, 4.882, 22.707], [-3.635, 7.43, 22.659], [-6.614, 9.959, 22.724], [-1.242, 0.67, 22.7], [-4.221, 3.205, 22.702], [-8.024, 7.986, 23.878], [1.501, 4.601, 23.924], [-1.471, 7.145, 23.865], [-4.463, 9.689, 23.917], [-11.615, 6.284, 23.903], [-2.074, 2.907, 23.913], [-5.055, 5.465, 23.907], [-9.362, 6.034, 23.898], [0.182, 2.634, 23.884], [-2.793, 5.166, 23.887], [-5.783, 7.721, 23.899], [-8.768, 10.226, 23.906], [0.775, 6.851, 23.906], [-6.386, 3.505, 23.872]]}}, {"contact_face": "(101)", "contact_strains_percent": [6.5, -3.4], "area_angstrom2": 98.6, "formula": "B50In48Ni110P49", "electron_barrier_eV": 0.24, "hole_barrier_eV": 1.1, "interface_energy_J_per_m2": 1.02, "k_mesh": [4, 4, 1], "largest_force_eV_per_angstrom": 0.065, "relaxation_settled": true, "thickest_mixed_layer_angstrom": 1.5, "contact_atoms": 160, "contact_atoms_over_3.6_angstrom_from_the_semiconductors": 102, "structure_from_the_learned_potential": {"lattice_angstrom": [[8.349, 5.904, 0.0], [-8.349, 5.904, 0.0], [6.916, 0.078, 39.059]], "species": ["Ni", "Ni", "Ni", "Ni", "Ni", "Ni", "Ni", "Ni", "Ni", "Ni", "Ni", "Ni", "B", "B", "B", "B", "B", "B", "Ni", "Ni", "Ni", "Ni", "Ni", "Ni", "Ni", "Ni", "Ni", "Ni", "B", "B", "B", "B", "Ni", "B", "Ni", "Ni", "Ni", "Ni", "Ni", "Ni", "Ni", "P", "P", "P", "In", "P", "Ni", "In", "In", "In", "In", "In", "P", "In", "P", "P", "P", "In", "P", "P", "P", "In", "In", "P", "In", "In", "In", "In", "In", "In", "P", "P", "P", "P", "In", "In", "In", "In", "P", "P", "P", "P", "In", "In", "In", "In", "P", "P", "P", "P", "In", "In", "In", "In", "P", "P", "P", "P", "In", "In", "In", "In", "P", "P", "P", "P", "In", "In", "In", "In", "P", "P", "P", "P", "In", "In", "P", "P", "P", "In", "In", "P", "P", "In", "P", "In", "P", "In", "P", "In", "In", "In", "Ni", "In", "In", "P", "P", "P", "Ni", "Ni", "P", "Ni", "Ni", "Ni", "Ni", "Ni", "P", "Ni", "B", "B", "Ni", "Ni", "Ni", "B", "Ni", "Ni", "Ni", "Ni", "Ni", "Ni", "Ni", "B", "B", "B", "B", "B", "B", "Ni", "Ni", "Ni", "Ni", "Ni", "Ni", "Ni", "Ni", "Ni", "Ni", "Ni", "Ni", "B", "B", "B", "B", "B", "B", "Ni", "Ni", "Ni", "Ni", "Ni", "Ni", "Ni", "Ni", "Ni", "Ni", "Ni", "Ni", "B", "B", "B", "B", "B", "B", "Ni", "Ni", "Ni", "Ni", "Ni", "Ni", "Ni", "Ni", "Ni", "Ni", "Ni", "Ni", "B", "B", "B", "B", "B", "B", "Ni", "Ni", "Ni", "Ni", "Ni", "Ni", "Ni", "Ni", "Ni", "Ni", "Ni", "Ni", "B", "B", "B", "B", "B", "B", "Ni", "Ni", "Ni", "Ni", "Ni", "Ni", "Ni", "Ni", "Ni", "Ni", "Ni", "Ni", "B", "B", "B", "B", "B", "B"], "cartesian_positions_angstrom": [[-4.026, 5.013, -16.078], [4.331, 7.034, -16.073], [0.176, 0.11, -16.076], [4.333, 3.067, -16.085], [0.147, 7.988, -16.046], [0.206, 4.057, -16.041], [-3.28, 6.974, -15.047], [5.059, 5.026, -15.035], [-3.229, 3.039, -14.986], [0.97, 2.029, -14.979], [0.864, 9.926, -14.953], [0.846, 6.04, -14.9], [-1.064, 10.864, -14.759], [3.123, 6.017, -14.746], [-1.076, 6.941, -14.713], [-5.22, 7.898, -14.733], [-5.261, 3.977, -14.704], [-1.039, 3.035, -14.714], [2.572, 4.039, -14.529], [6.69, 6.95, -14.514], [-1.691, 8.911, -14.486], [-5.86, 5.94, -14.448], [-1.577, 5.0, -14.411], [2.467, 7.931, -14.4], [-3.84, 4.944, -13.512], [0.461, 3.871, -13.412], [-8.101, 5.937, -13.384], [4.532, 7.0, -13.355], [-4.384, 6.908, -13.355], [3.994, 5.034, -13.315], [3.99, 8.961, -13.291], [-0.217, 2.051, -13.304], [-3.904, 8.931, -13.265], [-0.25, 9.901, -13.215], [0.15, 7.916, -13.146], [-2.308, 6.967, -12.87], [6.167, 5.031, -12.879], [2.019, 9.874, -12.827], [-2.058, 3.004, -12.82], [2.16, 6.034, -12.79], [2.155, 1.88, -12.785], [2.485, 3.938, -12.268], [-1.731, 8.894, -12.087], [6.926, 6.934, -12.02], [-0.511, 5.503, -11.799], [1.896, 7.956, -11.731], [3.959, 8.835, -11.329], [-3.8, 5.838, -11.161], [-7.075, 5.965, -11.062], [4.232, 6.221, -10.939], [2.006, 2.843, -9.703], [-2.108, 2.78, -9.691], [-0.088, 4.384, -9.502], [-1.986, 9.093, -9.468], [0.138, 10.49, -9.237], [4.122, 4.38, -9.237], [-4.181, 4.319, -9.233], [1.994, 8.796, -9.229], [-2.054, 7.442, -7.429], [-2.078, 1.523, -7.392], [2.108, 1.581, -7.37], [-0.063, 5.818, -7.361], [-4.176, 5.998, -7.242], [2.059, 7.271, -7.245], [4.22, 5.925, -7.225], [0.037, 0.117, -7.184], [-2.087, 8.855, -5.218], [2.087, 2.952, -5.218], [2.087, 8.855, -5.218], [-2.087, 2.952, -5.218], [-4.174, 4.428, -5.218], [0.0, 10.331, -5.218], [0.0, 4.428, -5.218], [4.174, 4.428, -5.218], [0.0, 0.0, -3.131], [4.174, 5.904, -3.131], [-4.174, 5.904, -3.131], [0.0, 5.904, -3.131], [-2.087, 7.38, -3.131], [-6.262, 7.38, -3.131], [2.087, 7.38, -3.131], [6.262, 7.38, -3.131], [2.087, 2.952, -1.044], [-2.087, 2.952, -1.044], [-2.087, 8.855, -1.044], [2.087, 8.855, -1.044], [0.0, 10.331, -1.044], [4.174, 4.428, -1.044], [-4.174, 4.428, -1.044], [0.0, 4.428, -1.044], [4.174, 5.904, 1.044], [0.0, 5.904, 1.044], [-8.349, 5.904, 1.044], [-4.174, 5.904, 1.044], [-6.262, 7.38, 1.044], [6.262, 7.38, 1.044], [-2.087, 7.38, 1.044], [2.087, 7.38, 1.044], [-2.087, 2.952, 3.131], [2.087, 8.855, 3.131], [2.087, 2.952, 3.131], [-2.087, 8.855, 3.131], [4.174, 4.428, 3.131], [0.0, 4.428, 3.131], [0.0, 10.331, 3.131], [-4.174, 4.428, 3.131], [0.0, 5.904, 5.218], [-4.174, 5.904, 5.218], [4.174, 5.904, 5.218], [0.0, 0.0, 5.218], [6.262, 7.38, 5.218], [2.087, 7.38, 5.218], [-6.262, 7.38, 5.218], [-2.087, 7.38, 5.218], [2.137, 8.938, 7.227], [-2.129, 3.041, 7.257], [0.006, 10.292, 7.258], [4.147, 4.355, 7.282], [-0.002, 4.421, 7.29], [-2.087, 8.818, 7.303], [2.053, 2.898, 7.31], [-4.185, 4.544, 7.462], [6.3, 7.273, 9.18], [4.096, 5.971, 9.209], [2.021, 7.444, 9.274], [-8.259, 5.856, 9.307], [-2.102, 7.281, 9.332], [0.051, 5.771, 9.477], [1.998, 1.662, 9.591], [-4.264, 5.865, 9.782], [1.465, 3.757, 11.17], [-2.266, 8.772, 11.337], [-6.29, 6.258, 11.488], [2.05, 8.264, 11.642], [-2.076, 1.664, 11.64], [0.087, 10.621, 11.706], [4.403, 5.414, 11.732], [-2.257, 5.157, 12.096], [6.398, 5.03, 12.664], [-4.294, 5.314, 12.854], [-5.062, 7.416, 12.88], [4.045, 3.59, 12.905], [-0.011, 0.624, 12.931], [-0.202, 8.737, 12.966], [4.021, 7.32, 12.977], [-0.246, 4.438, 12.999], [-0.724, 6.636, 13.018], [1.689, 10.29, 13.242], [-4.778, 3.4, 13.367], [3.296, 5.47, 13.396], [-2.665, 3.396, 13.379], [-2.85, 7.299, 13.389], [1.413, 2.509, 13.424], [-0.65, 2.467, 13.451], [1.435, 6.354, 13.475], [6.291, 7.199, 14.454], [-6.2, 6.355, 14.501], [2.182, 8.32, 14.552], [2.146, 4.376, 14.58], [-2.184, 9.35, 14.535], [-2.014, 5.386, 14.588], [4.43, 8.268, 14.794], [0.215, 1.407, 14.811], [4.365, 4.395, 14.838], [0.368, 9.314, 14.854], [0.285, 5.328, 14.894], [-3.912, 6.289, 14.894], [-0.315, 11.19, 15.007], [-4.519, 8.285, 15.038], [-0.32, 7.374, 15.069], [-4.492, 4.373, 15.109], [3.83, 6.319, 15.167], [-0.315, 3.4, 15.185], [-2.517, 3.354, 16.091], [1.682, 10.299, 16.109], [5.842, 5.334, 16.096], [-2.527, 7.325, 16.113], [1.669, 2.378, 16.121], [1.646, 6.347, 16.144], [1.097, 8.334, 16.385], [-3.069, 5.347, 16.41], [-7.324, 6.337, 16.319], [5.274, 7.302, 16.341], [-3.12, 9.292, 16.363], [1.114, 4.359, 16.445], [-0.876, 9.262, 16.579], [-5.049, 6.301, 16.63], [-0.879, 1.362, 16.601], [3.343, 8.263, 16.656], [3.325, 4.317, 16.67], [-0.837, 5.33, 16.667], [-0.142, 7.299, 17.721], [-4.31, 4.32, 17.73], [-0.148, 11.196, 17.709], [4.057, 6.272, 17.741], [-4.317, 8.237, 17.732], [-0.149, 3.308, 17.739], [2.122, 7.218, 17.997], [-2.078, 4.264, 17.969], [-6.231, 5.245, 18.003], [6.285, 6.219, 17.983], [-2.064, 8.204, 17.978], [2.098, 3.266, 17.994], [1.546, 9.193, 18.252], [-2.631, 6.241, 18.263], [1.53, 1.298, 18.252], [-2.629, 2.293, 18.242], [5.712, 4.257, 18.252], [1.542, 5.249, 18.277], [-0.647, 9.2, 19.285], [-4.823, 6.249, 19.287], [-0.652, 1.316, 19.288], [3.536, 8.208, 19.284], [3.532, 4.269, 19.297], [-0.65, 5.257, 19.289], [-5.384, 4.279, 19.559], [-1.216, 7.236, 19.552], [2.942, 2.306, 19.564], [-1.223, 3.293, 19.549], [7.131, 5.257, 19.554], [2.961, 6.243, 19.554], [1.02, 11.12, 19.803], [-3.14, 8.172, 19.812], [1.022, 3.238, 19.818], [-3.138, 4.227, 19.808], [5.218, 6.186, 19.821], [1.026, 7.178, 19.805], [1.745, 9.132, 20.882], [-2.426, 6.185, 20.896], [1.72, 1.263, 20.913], [-2.42, 2.242, 20.899], [5.931, 4.211, 20.926], [1.742, 5.192, 20.898], [3.982, 9.086, 21.144], [-0.183, 6.124, 21.159], [-4.364, 7.126, 21.152], [-0.194, 2.188, 21.18], [-0.188, 10.07, 21.158], [4.001, 5.136, 21.176], [-4.934, 5.161, 21.421], [-0.746, 8.102, 21.428], [3.411, 3.183, 21.431], [-0.754, 4.16, 21.43], [7.584, 6.139, 21.434], [3.427, 7.11, 21.419], [1.224, 11.078, 22.428], [-2.929, 8.126, 22.442], [1.215, 3.175, 22.485], [-2.944, 4.179, 22.44], [5.416, 6.135, 22.475], [1.242, 7.114, 22.446], [-3.52, 6.164, 22.692], [0.672, 9.094, 22.692], [4.873, 4.187, 22.778], [0.656, 5.145, 22.733], [0.626, 1.204, 22.79], [4.83, 8.121, 22.688]]}, "structure_relaxed_in_r2scan": {"lattice_angstrom": [[8.349, 5.904, 0.0], [-8.349, 5.904, 0.0], [6.84, 0.066, 39.042]], "species": ["Ni", "Ni", "Ni", "Ni", "Ni", "Ni", "Ni", "Ni", "Ni", "Ni", "Ni", "Ni", "B", "B", "B", "B", "B", "B", "Ni", "Ni", "Ni", "Ni", "Ni", "Ni", "Ni", "Ni", "Ni", "Ni", "B", "B", "B", "B", "Ni", "B", "Ni", "Ni", "Ni", "Ni", "Ni", "Ni", "Ni", "P", "P", "P", "In", "P", "Ni", "In", "In", "In", "In", "In", "P", "In", "P", "P", "P", "In", "P", "P", "P", "In", "In", "P", "In", "In", "In", "In", "In", "In", "P", "P", "P", "P", "In", "In", "In", "In", "P", "P", "P", "P", "In", "In", "In", "In", "P", "P", "P", "P", "In", "In", "In", "In", "P", "P", "P", "P", "In", "In", "In", "In", "P", "P", "P", "P", "In", "In", "In", "In", "P", "P", "P", "P", "In", "In", "P", "P", "P", "In", "In", "P", "P", "In", "P", "In", "P", "In", "P", "In", "In", "In", "Ni", "In", "In", "P", "P", "P", "Ni", "Ni", "P", "Ni", "Ni", "Ni", "Ni", "Ni", "P", "Ni", "B", "B", "Ni", "Ni", "Ni", "B", "Ni", "Ni", "Ni", "Ni", "Ni", "Ni", "Ni", "B", "B", "B", "B", "B", "B", "Ni", "Ni", "Ni", "Ni", "Ni", "Ni", "Ni", "Ni", "Ni", "Ni", "Ni", "Ni", "B", "B", "B", "B", "B", "B", "Ni", "Ni", "Ni", "Ni", "Ni", "Ni", "Ni", "Ni", "Ni", "Ni", "Ni", "Ni", "B", "B", "B", "B", "B", "B", "Ni", "Ni", "Ni", "Ni", "Ni", "Ni", "Ni", "Ni", "Ni", "Ni", "Ni", "Ni", "B", "B", "B", "B", "B", "B", "Ni", "Ni", "Ni", "Ni", "Ni", "Ni", "Ni", "Ni", "Ni", "Ni", "Ni", "Ni", "B", "B", "B", "B", "B", "B", "Ni", "Ni", "Ni", "Ni", "Ni", "Ni", "Ni", "Ni", "Ni", "Ni", "Ni", "Ni", "B", "B", "B", "B", "B", "B"], "cartesian_positions_angstrom": [[-4.009, 5.015, -16.058], [4.374, 7.029, -16.056], [0.195, 0.121, -16.062], [4.35, 3.071, -16.084], [0.172, 7.989, -16.032], [0.219, 4.066, -16.038], [-3.268, 6.979, -15.058], [5.079, 5.012, -15.041], [-3.233, 3.045, -14.981], [0.984, 2.041, -14.973], [0.886, 9.932, -14.955], [0.858, 6.041, -14.886], [-1.071, 10.863, -14.768], [3.106, 6.022, -14.767], [-1.074, 6.941, -14.711], [-5.216, 7.903, -14.738], [-5.246, 3.983, -14.697], [-1.051, 3.048, -14.732], [2.564, 4.036, -14.528], [6.679, 6.957, -14.506], [-1.706, 8.903, -14.484], [-5.862, 5.941, -14.455], [-1.585, 5.007, -14.402], [2.467, 7.944, -14.394], [-3.838, 4.954, -13.48], [0.454, 3.875, -13.406], [-8.115, 5.942, -13.388], [4.527, 6.994, -13.354], [-4.383, 6.912, -13.389], [4.005, 5.029, -13.339], [3.978, 8.962, -13.29], [-0.209, 2.055, -13.322], [-3.916, 8.927, -13.251], [-0.263, 9.895, -13.238], [0.122, 7.905, -13.12], [-2.346, 6.978, -12.871], [6.157, 5.02, -12.87], [2.019, 9.884, -12.826], [-2.058, 2.987, -12.836], [2.176, 6.035, -12.809], [2.144, 1.882, -12.768], [2.499, 3.956, -12.272], [-1.72, 8.89, -12.077], [6.91, 6.924, -12.042], [-0.556, 5.514, -11.814], [1.902, 7.947, -11.776], [3.937, 8.886, -11.318], [-3.964, 5.965, -11.144], [-7.142, 5.946, -11.075], [4.236, 6.235, -10.937], [1.998, 2.809, -9.716], [-2.114, 2.781, -9.727], [-0.088, 4.381, -9.526], [-1.99, 9.091, -9.473], [0.142, 10.47, -9.229], [4.108, 4.368, -9.258], [-4.162, 4.348, -9.237], [2.038, 8.802, -9.24], [-2.049, 7.442, -7.42], [-2.087, 1.526, -7.391], [2.109, 1.578, -7.357], [-0.06, 5.812, -7.38], [-4.167, 5.996, -7.245], [2.063, 7.271, -7.246], [4.222, 5.91, -7.244], [0.038, 0.119, -7.188], [-2.087, 8.855, -5.218], [2.087, 2.952, -5.218], [2.087, 8.855, -5.218], [-2.087, 2.952, -5.218], [-4.174, 4.428, -5.218], [0.0, 10.331, -5.218], [0.0, 4.428, -5.218], [4.174, 4.428, -5.218], [0.0, 0.0, -3.131], [4.174, 5.904, -3.131], [-4.174, 5.904, -3.131], [0.0, 5.904, -3.131], [-2.087, 7.38, -3.131], [-6.262, 7.38, -3.131], [2.087, 7.38, -3.131], [6.262, 7.38, -3.131], [2.087, 2.952, -1.044], [-2.087, 2.952, -1.044], [-2.087, 8.855, -1.044], [2.087, 8.855, -1.044], [0.0, 10.331, -1.044], [4.174, 4.428, -1.044], [-4.174, 4.428, -1.044], [0.0, 4.428, -1.044], [4.174, 5.904, 1.044], [0.0, 5.904, 1.044], [-8.349, 5.904, 1.044], [-4.174, 5.904, 1.044], [-6.262, 7.38, 1.044], [6.262, 7.38, 1.044], [-2.087, 7.38, 1.044], [2.087, 7.38, 1.044], [-2.087, 2.952, 3.131], [2.087, 8.855, 3.131], [2.087, 2.952, 3.131], [-2.087, 8.855, 3.131], [4.174, 4.428, 3.131], [0.0, 4.428, 3.131], [0.0, 10.331, 3.131], [-4.174, 4.428, 3.131], [0.0, 5.904, 5.218], [-4.174, 5.904, 5.218], [4.174, 5.904, 5.218], [0.0, 0.0, 5.218], [6.262, 7.38, 5.218], [2.087, 7.38, 5.218], [-6.262, 7.38, 5.218], [-2.087, 7.38, 5.218], [2.144, 8.934, 7.236], [-2.115, 3.045, 7.267], [0.003, 10.28, 7.248], [4.153, 4.359, 7.282], [0.011, 4.426, 7.285], [-2.092, 8.805, 7.322], [2.062, 2.891, 7.32], [-4.179, 4.549, 7.446], [6.314, 7.284, 9.192], [4.116, 5.974, 9.227], [2.038, 7.444, 9.284], [-8.254, 5.863, 9.291], [-2.09, 7.264, 9.362], [0.085, 5.758, 9.496], [2.006, 1.672, 9.589], [-4.258, 5.849, 9.798], [1.48, 3.74, 11.169], [-2.238, 8.783, 11.352], [-6.24, 6.216, 11.478], [2.071, 8.321, 11.633], [-2.067, 1.662, 11.67], [0.15, 10.644, 11.691], [4.472, 5.42, 11.729], [-2.239, 5.2, 12.14], [6.461, 5.016, 12.662], [-4.278, 5.319, 12.881], [-5.045, 7.422, 12.876], [4.047, 3.601, 12.916], [0.018, 0.639, 12.956], [-0.167, 8.778, 12.979], [4.003, 7.318, 12.985], [-0.247, 4.437, 12.994], [-0.681, 6.671, 13.026], [1.722, 10.304, 13.277], [-4.757, 3.406, 13.392], [3.355, 5.464, 13.411], [-2.679, 3.399, 13.379], [-2.841, 7.309, 13.385], [1.445, 2.536, 13.428], [-0.612, 2.475, 13.474], [1.481, 6.36, 13.456], [6.311, 7.227, 14.469], [-6.186, 6.375, 14.519], [2.199, 8.325, 14.555], [2.174, 4.394, 14.59], [-2.166, 9.349, 14.53], [-2.015, 5.396, 14.573], [4.447, 8.278, 14.82], [0.24, 1.426, 14.835], [4.385, 4.394, 14.86], [0.371, 9.32, 14.875], [0.304, 5.352, 14.893], [-3.907, 6.313, 14.908], [-0.301, 11.194, 15.005], [-4.496, 8.293, 15.06], [-0.292, 7.375, 15.087], [-4.472, 4.376, 15.126], [3.856, 6.324, 15.174], [-0.288, 3.422, 15.194], [-2.495, 3.362, 16.096], [1.689, 10.3, 16.112], [5.864, 5.338, 16.101], [-2.496, 7.328, 16.119], [1.691, 2.386, 16.132], [1.668, 6.348, 16.15], [1.123, 8.326, 16.394], [-3.043, 5.344, 16.413], [-7.3, 6.338, 16.333], [5.297, 7.31, 16.357], [-3.093, 9.286, 16.366], [1.14, 4.362, 16.451], [-0.877, 9.265, 16.593], [-5.031, 6.298, 16.636], [-0.859, 1.37, 16.603], [3.337, 8.267, 16.66], [3.331, 4.321, 16.678], [-0.838, 5.334, 16.659], [-0.145, 7.301, 17.721], [-4.307, 4.32, 17.731], [-0.153, 11.201, 17.708], [4.064, 6.277, 17.737], [-4.315, 8.241, 17.729], [-0.148, 3.315, 17.734], [2.105, 7.23, 18.001], [-2.083, 4.274, 17.979], [-6.246, 5.255, 18.001], [6.272, 6.233, 17.981], [-2.076, 8.211, 17.989], [2.087, 3.277, 18.003], [1.54, 9.2, 18.26], [-2.637, 6.244, 18.265], [1.523, 1.301, 18.256], [-2.629, 2.296, 18.246], [5.707, 4.262, 18.25], [1.537, 5.251, 18.283], [-0.659, 9.195, 19.282], [-4.835, 6.243, 19.277], [-0.657, 1.31, 19.284], [3.528, 8.202, 19.274], [3.524, 4.263, 19.293], [-0.663, 5.246, 19.282], [-5.387, 4.266, 19.551], [-1.212, 7.218, 19.554], [2.949, 2.294, 19.562], [-1.219, 3.276, 19.554], [7.129, 5.246, 19.558], [2.962, 6.231, 19.549], [1.001, 11.121, 19.802], [-3.157, 8.166, 19.807], [1.01, 3.235, 19.816], [-3.153, 4.221, 19.806], [5.203, 6.181, 19.818], [1.01, 7.169, 19.801], [1.715, 9.126, 20.869], [-2.46, 6.179, 20.889], [1.698, 1.264, 20.912], [-2.451, 2.233, 20.891], [5.887, 4.205, 20.917], [1.713, 5.184, 20.896], [3.943, 9.088, 21.137], [-0.233, 6.134, 21.15], [-4.409, 7.133, 21.14], [-0.234, 2.193, 21.174], [-0.235, 10.078, 21.15], [3.95, 5.145, 21.166], [-4.966, 5.16, 21.412], [-0.781, 8.103, 21.427], [3.381, 3.185, 21.434], [-0.788, 4.158, 21.432], [7.547, 6.137, 21.434], [3.388, 7.109, 21.407], [1.195, 11.07, 22.409], [-2.976, 8.108, 22.427], [1.176, 3.171, 22.48], [-2.982, 4.162, 22.423], [5.369, 6.123, 22.464], [1.201, 7.108, 22.434], [-3.533, 6.136, 22.684], [0.633, 9.09, 22.667], [4.839, 4.166, 22.772], [0.616, 5.141, 22.706], [0.6, 1.19, 22.777], [4.792, 8.106, 22.674]]}}], "notes_on_the_results": {"notes": ["in 1 of its 4 cells the two crystals have mixed, so the interface isn't abrupt: the barrier there is that of the mixed layer found, and not of the contact's own crystal and face, and the interface energy includes the heat of that reaction, as far as this thin cell and short search let it go", "the search could add or remove atoms at the chemical potentials given, as if from a reservoir, and the interface energy includes what that gained; had the two crystals been their only source, with pure elements left over, the same cells would give 1.29 J/m², or less if those elements reacted in turn"]}, "run_times": ["structure search with the learned potential PET-MAD, 5 runs (235 to 278 atoms): 1,468 to 2,854 s each on 16 vCPUs (AMD EPYC).", "r²SCAN relaxation in our DFT code, 4 runs (244 to 278 atoms): 165 to 469 s each on 60 vCPUs (AMD EPYC, Intel Xeon).", "r²SCAN single point in our DFT code (262 atoms): 784 s on 60 vCPUs (AMD EPYC).", "r²SCAN single point in our DFT code, 3 runs (244 to 278 atoms): 181 to 418 s each on 60 vCPUs (Intel Xeon)."]}